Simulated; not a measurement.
{"material": "Zn in Ag at 550 K", "family": "solutes at the grain boundaries of a chip's metals", "design": {"metal": "Ag", "solute": "Zn", "kelvin": 550}, "subject": "A solute's segregation to high-angle grain boundaries of a metal", "method": "The DFT code: r²SCAN with PAW at 420 eV and Gaussian smearing of 0.2 eV, extrapolated to none, with spin where the host is Ni, and a starting spin on solutes that may keep one. One solute lies in a cube of 108 atoms, or at one of three high-angle boundaries in a periodic bicrystal of 88 to 100. The learned potential PET-OMat (or PET-MAD, for O and F in Ni) picks up to four sites at each, and DFT relaxes them. The boundaries' widths, the harmonic vibrations and the thermal expansion come from such a potential. White and Coghlan's isotherm combines the sites. Each energy is corrected, from DFT's stress, for the strain that the cell would release if the grain could swell or the boundary widen. The boundary's stiffness is the potential's.", "check_against_measurements": {"summary": "Fourteen pairs, eleven in Cu or Ni and one each in Al, Pt and Nb, were compared with tracer diffusion, Auger spectra, microanalysis and boundary energies (among them Divinski and co-workers' on Ag, Bi, Ge and Ni in Cu), whose methods can differ by 0.3 eV, and by 0.9 for Fe in Cu. The change between two solutes, which was tested only in Cu and Ni, was 0.28 eV off, against 0.46 for predicting no change (in Cu alone, 0.27 against 0.34), with 17 of 18 large changes in the right direction, and our values were on average 0.2 eV too strong, and up to 0.5, or 0.7 for Co in Nb, a metal that isn't offered because one of our boundaries in it is unsound. The measured values were about 0.6 of ours, so the error grows with the strength, and none stronger than −1.1 eV was checked outside Fe. In Fe, which isn't offered, ten pairs did worse than predicting no change (0.55 against 0.35). Six more pairs, whose measurements are probably only bounds, came out 0.2 to 0.7 eV stronger than those, and nothing checks a solute in Ag, the deepest site or the added volume. The clean boundaries' energies, which the reports print, failed a check against hot metals (0.92 J/m² in Cu, against 0.63).", "properties": {"free energy of segregation to the boundaries": {"bar": "missed, with an error in a change of 0.28 eV on the fourteen pairs that we picked after seeing the measurements and before calculating, which is just at the bar and beats the 0.46 of predicting no change, and of 0.47 eV, with 12 of 18 large changes in the right direction, under the rules as first written, where predicting no change gives 0.39", "least_change_taken_as_resolved": "0.55 eV"}}, "failed": {"a clean boundary's energy": "an error in a change of 0.60 in the logarithm, against a bar of 0.30 and 0.50 for predicting no change"}}, "limits": "Three ordered boundaries stand for a polycrystal's. The sites fill independently, so solutes neither attract nor repel one another, beyond their own images 7 to 10 Å away. Whether the solute would dissolve or precipitate isn't tested. A site is set aside if the boundary rebuilds around it and stays so without the solute. In the small cell one grain can slide about 1 Å towards a solute. Such sites are kept, and their number is rough. A solute with no preference comes out near −0.05 eV, since the sites that are counted can make several monolayers. A solute with spin starts from one state in each cell, and no lower one is sought. In test cells of non-magnetic metals, of which only Cu's had a grain boundary, other starts lowered none by more than 0.13 eV, except Co in Au (0.7 eV).", "values": [{"property": "volume that one dissolved atom adds", "value": -3.119, "unit": "Å³"}, {"property": "free energy of segregation to the boundaries", "value": -0.16, "unit": "eV"}, {"property": "segregation energy at the deepest site that was calculated", "value": -0.273, "unit": "eV"}], "free_energy_of_segregation_eV_by_kelvin": {"400": -0.167, "500": -0.161, "600": -0.162, "700": -0.167, "800": -0.176, "900": -0.186}, "report": "Ag is fcc here, with a = 4.105 Å and a bulk modulus of 102 GPa.\nIn the grain, Zn (in place of one Ag, 12 neighbours at 2.87 Å and the next at 4.12) changes the volume by -3.12 Å³, or -18% of one Ag atom's. The learned potential PET-OMat relaxed that cell, and r²SCAN's forces on it were too small to ask for a further step.\nThe energy to move one Zn from the grain to each site, without vibrations, so that a negative one attracts it. The learned potential PET-OMat picked and first relaxed these sites, and r²SCAN in the DFT code relaxed them further wherever its forces asked for that. A site's number names a place in that clean boundary, and is the same for every solute in this metal. Its count can take in other sites that are nearly alike.\n  Σ5(210) tilt, clean 0.58 J/m² at 0 K:\n    -0.27 eV, counted as 5.3 sites/nm² (interstitial, 11 neighbours at 2.53–3.39 Å and the next at 4.10)\n    -0.26 eV, counted as 10.6 sites/nm² (in place of one Ag, 0.2 Å from site 1, with like sites only 2.62 Å apart, 9 neighbours at 2.53–2.90 Å and the next at 3.42)\n    -0.02 eV, counted as 21.2 sites/nm² (in place of one Ag, 0.0 Å from site 6, 12 neighbours at 2.69–3.05 Å and the next at 4.04)\n  Σ9(221) tilt, clean 0.45 J/m² at 0 K:\n    -0.10 eV, counted as 7.9 sites/nm² (in place of one Ag, 0.1 Å from site 1, with like sites only 2.90 Å apart, 10 neighbours at 2.63–2.90 Å and the next at 4.02)\n    -0.01 eV, counted as 7.9 sites/nm² (in place of one Ag, 0.1 Å from site 2, with like sites only 2.90 Å apart, 10 neighbours at 2.65–2.89 Å and the next at 3.80)\n    +0.04 eV, counted as 7.9 sites/nm² (in place of one Ag, 0.0 Å from site 7, with like sites only 2.90 Å apart, 11 neighbours at 2.79–2.91 Å and the next at 4.06)\n    +0.15 eV, counted as 7.9 sites/nm² (interstitial, with like sites only 2.89 Å apart, 8 neighbours at 2.45–2.66 Å and the next at 3.58)\n  Σ5(100) twist, clean 0.47 J/m² at 0 K:\n    -0.11 eV, counted as 19.0 sites/nm² (in place of one Ag, 0.2 Å from site 1, with like sites only 2.71 Å apart, 10 neighbours at 2.60–3.20 Å and the next at 3.85)\n    -0.04 eV, counted as 23.7 sites/nm² (in place of one Ag, 0.0 Å from site 4, 12 neighbours at 2.82–2.92 Å and the next at 4.07)\n    +0.05 eV, counted as 9.5 sites/nm² (interstitial, 9 neighbours at 2.51–2.81 Å and the next at 3.66)\nTo the three boundaries together, at 550 K and a quarter of a monolayer, the free energy of segregation is -0.16 eV. It would be -0.21 without the vibrations and thermal expansion, which are the learned potential's, on the structures that it relaxed.", "cells": [{"cell": "clean grain", "dft_version": "0.2.0", "k_mesh": [6, 6, 6], "energy_eV": -821225.5032094361, "stress_GPa": [[0.0319, -0.0, 0.0], [-0.0, 0.0319, -0.0], [0.0, -0.0, 0.0319]], "total_site_moment_bohr_magnetons": 0.0, "start_made_by": "the ideal lattice", "start_angstrom": {"symbols": ["Ag", "Ag", "Ag", "Ag", "Ag", "Ag", "Ag", "Ag", "Ag", "Ag", "Ag", "Ag", "Ag", "Ag", "Ag", "Ag", "Ag", "Ag", "Ag", "Ag", "Ag", "Ag", "Ag", "Ag", "Ag", "Ag", "Ag", "Ag", "Ag", "Ag", "Ag", "Ag", "Ag", "Ag", "Ag", "Ag", "Ag", "Ag", "Ag", "Ag", "Ag", "Ag", "Ag", "Ag", "Ag", "Ag", "Ag", "Ag", "Ag", "Ag", "Ag", "Ag", "Ag", "Ag", "Ag", "Ag", "Ag", "Ag", "Ag", "Ag", "Ag", "Ag", "Ag", "Ag", "Ag", "Ag", "Ag", "Ag", "Ag", "Ag", "Ag", "Ag", "Ag", "Ag", "Ag", "Ag", "Ag", "Ag", "Ag", "Ag", "Ag", "Ag", "Ag", "Ag", "Ag", "Ag", "Ag", "Ag", "Ag", "Ag", "Ag", "Ag", "Ag", "Ag", "Ag", "Ag", "Ag", "Ag", "Ag", "Ag", "Ag", "Ag", "Ag", "Ag", "Ag", "Ag", "Ag", "Ag"], "cell": [[12.3144, 0.0, 0.0], [0.0, 12.3144, 0.0], [0.0, 0.0, 12.3144]], "positions": [[0.0, 0.0, 0.0], [0.0, 2.0524, 2.0524], [2.0524, 0.0, 2.0524], [2.0524, 2.0524, 0.0], [0.0, 0.0, 4.1048], [0.0, 2.0524, 6.1572], [2.0524, 0.0, 6.1572], [2.0524, 2.0524, 4.1048], [0.0, 0.0, 8.2096], [0.0, 2.0524, 10.262], [2.0524, 0.0, 10.262], [2.0524, 2.0524, 8.2096], [0.0, 4.1048, 0.0], [0.0, 6.1572, 2.0524], [2.0524, 4.1048, 2.0524], [2.0524, 6.1572, 0.0], [0.0, 4.1048, 4.1048], [0.0, 6.1572, 6.1572], [2.0524, 4.1048, 6.1572], [2.0524, 6.1572, 4.1048], [0.0, 4.1048, 8.2096], [0.0, 6.1572, 10.262], [2.0524, 4.1048, 10.262], [2.0524, 6.1572, 8.2096], [0.0, 8.2096, 0.0], [0.0, 10.262, 2.0524], [2.0524, 8.2096, 2.0524], [2.0524, 10.262, 0.0], [0.0, 8.2096, 4.1048], [0.0, 10.262, 6.1572], [2.0524, 8.2096, 6.1572], [2.0524, 10.262, 4.1048], [0.0, 8.2096, 8.2096], [0.0, 10.262, 10.262], [2.0524, 8.2096, 10.262], [2.0524, 10.262, 8.2096], [4.1048, 0.0, 0.0], [4.1048, 2.0524, 2.0524], [6.1572, 0.0, 2.0524], [6.1572, 2.0524, 0.0], [4.1048, 0.0, 4.1048], [4.1048, 2.0524, 6.1572], [6.1572, 0.0, 6.1572], [6.1572, 2.0524, 4.1048], [4.1048, 0.0, 8.2096], [4.1048, 2.0524, 10.262], [6.1572, 0.0, 10.262], [6.1572, 2.0524, 8.2096], [4.1048, 4.1048, 0.0], [4.1048, 6.1572, 2.0524], [6.1572, 4.1048, 2.0524], [6.1572, 6.1572, 0.0], [4.1048, 4.1048, 4.1048], [4.1048, 6.1572, 6.1572], [6.1572, 4.1048, 6.1572], [6.1572, 6.1572, 4.1048], [4.1048, 4.1048, 8.2096], [4.1048, 6.1572, 10.262], [6.1572, 4.1048, 10.262], [6.1572, 6.1572, 8.2096], [4.1048, 8.2096, 0.0], [4.1048, 10.262, 2.0524], [6.1572, 8.2096, 2.0524], [6.1572, 10.262, 0.0], [4.1048, 8.2096, 4.1048], [4.1048, 10.262, 6.1572], [6.1572, 8.2096, 6.1572], [6.1572, 10.262, 4.1048], [4.1048, 8.2096, 8.2096], [4.1048, 10.262, 10.262], [6.1572, 8.2096, 10.262], [6.1572, 10.262, 8.2096], [8.2096, 0.0, 0.0], [8.2096, 2.0524, 2.0524], [10.262, 0.0, 2.0524], [10.262, 2.0524, 0.0], [8.2096, 0.0, 4.1048], [8.2096, 2.0524, 6.1572], [10.262, 0.0, 6.1572], [10.262, 2.0524, 4.1048], [8.2096, 0.0, 8.2096], [8.2096, 2.0524, 10.262], [10.262, 0.0, 10.262], [10.262, 2.0524, 8.2096], [8.2096, 4.1048, 0.0], [8.2096, 6.1572, 2.0524], [10.262, 4.1048, 2.0524], [10.262, 6.1572, 0.0], [8.2096, 4.1048, 4.1048], [8.2096, 6.1572, 6.1572], [10.262, 4.1048, 6.1572], [10.262, 6.1572, 4.1048], [8.2096, 4.1048, 8.2096], [8.2096, 6.1572, 10.262], [10.262, 4.1048, 10.262], [10.262, 6.1572, 8.2096], [8.2096, 8.2096, 0.0], [8.2096, 10.262, 2.0524], [10.262, 8.2096, 2.0524], [10.262, 10.262, 0.0], [8.2096, 8.2096, 4.1048], [8.2096, 10.262, 6.1572], [10.262, 8.2096, 6.1572], [10.262, 10.262, 4.1048], [8.2096, 8.2096, 8.2096], [8.2096, 10.262, 10.262], [10.262, 8.2096, 10.262], [10.262, 10.262, 8.2096]]}, "relaxed_by_dft_angstrom": {"symbols": ["Ag", "Ag", "Ag", "Ag", "Ag", "Ag", "Ag", "Ag", "Ag", "Ag", "Ag", "Ag", "Ag", "Ag", "Ag", "Ag", "Ag", "Ag", "Ag", "Ag", "Ag", "Ag", "Ag", "Ag", "Ag", "Ag", "Ag", "Ag", "Ag", "Ag", "Ag", "Ag", "Ag", "Ag", "Ag", "Ag", "Ag", "Ag", "Ag", "Ag", "Ag", "Ag", "Ag", "Ag", "Ag", "Ag", "Ag", "Ag", "Ag", "Ag", "Ag", "Ag", "Ag", "Ag", "Ag", "Ag", "Ag", "Ag", "Ag", "Ag", "Ag", "Ag", "Ag", "Ag", "Ag", "Ag", "Ag", "Ag", "Ag", "Ag", "Ag", "Ag", "Ag", "Ag", "Ag", "Ag", "Ag", "Ag", "Ag", "Ag", "Ag", "Ag", "Ag", "Ag", "Ag", "Ag", "Ag", "Ag", "Ag", "Ag", "Ag", "Ag", "Ag", "Ag", "Ag", "Ag", "Ag", "Ag", "Ag", "Ag", "Ag", "Ag", "Ag", "Ag", "Ag", "Ag", "Ag", "Ag"], "cell": [[12.3144, 0.0, 0.0], [0.0, 12.3144, 0.0], [0.0, 0.0, 12.3144]], "positions": [[0.0, 0.0, 0.0], [0.0, 2.0524, 2.0524], [2.0524, 0.0, 2.0524], [2.0524, 2.0524, 0.0], [0.0, 0.0, 4.1048], [0.0, 2.0524, 6.1572], [2.0524, 0.0, 6.1572], [2.0524, 2.0524, 4.1048], [0.0, 0.0, 8.2096], [0.0, 2.0524, 10.262], [2.0524, 0.0, 10.262], [2.0524, 2.0524, 8.2096], [0.0, 4.1048, 0.0], [0.0, 6.1572, 2.0524], [2.0524, 4.1048, 2.0524], [2.0524, 6.1572, 0.0], [0.0, 4.1048, 4.1048], [0.0, 6.1572, 6.1572], [2.0524, 4.1048, 6.1572], [2.0524, 6.1572, 4.1048], [0.0, 4.1048, 8.2096], [0.0, 6.1572, 10.262], [2.0524, 4.1048, 10.262], [2.0524, 6.1572, 8.2096], [0.0, 8.2096, 0.0], [0.0, 10.262, 2.0524], [2.0524, 8.2096, 2.0524], [2.0524, 10.262, 0.0], [0.0, 8.2096, 4.1048], [0.0, 10.262, 6.1572], [2.0524, 8.2096, 6.1572], [2.0524, 10.262, 4.1048], [0.0, 8.2096, 8.2096], [0.0, 10.262, 10.262], [2.0524, 8.2096, 10.262], [2.0524, 10.262, 8.2096], [4.1048, 0.0, 0.0], [4.1048, 2.0524, 2.0524], [6.1572, 0.0, 2.0524], [6.1572, 2.0524, 0.0], [4.1048, 0.0, 4.1048], [4.1048, 2.0524, 6.1572], [6.1572, 0.0, 6.1572], [6.1572, 2.0524, 4.1048], [4.1048, 0.0, 8.2096], [4.1048, 2.0524, 10.262], [6.1572, 0.0, 10.262], [6.1572, 2.0524, 8.2096], [4.1048, 4.1048, 0.0], [4.1048, 6.1572, 2.0524], [6.1572, 4.1048, 2.0524], [6.1572, 6.1572, 0.0], [4.1048, 4.1048, 4.1048], [4.1048, 6.1572, 6.1572], [6.1572, 4.1048, 6.1572], [6.1572, 6.1572, 4.1048], [4.1048, 4.1048, 8.2096], [4.1048, 6.1572, 10.262], [6.1572, 4.1048, 10.262], [6.1572, 6.1572, 8.2096], [4.1048, 8.2096, 0.0], [4.1048, 10.262, 2.0524], [6.1572, 8.2096, 2.0524], [6.1572, 10.262, 0.0], [4.1048, 8.2096, 4.1048], [4.1048, 10.262, 6.1572], [6.1572, 8.2096, 6.1572], [6.1572, 10.262, 4.1048], [4.1048, 8.2096, 8.2096], [4.1048, 10.262, 10.262], [6.1572, 8.2096, 10.262], [6.1572, 10.262, 8.2096], [8.2096, 0.0, 0.0], [8.2096, 2.0524, 2.0524], [10.262, 0.0, 2.0524], [10.262, 2.0524, 0.0], [8.2096, 0.0, 4.1048], [8.2096, 2.0524, 6.1572], [10.262, 0.0, 6.1572], [10.262, 2.0524, 4.1048], [8.2096, 0.0, 8.2096], [8.2096, 2.0524, 10.262], [10.262, 0.0, 10.262], [10.262, 2.0524, 8.2096], [8.2096, 4.1048, 0.0], [8.2096, 6.1572, 2.0524], [10.262, 4.1048, 2.0524], [10.262, 6.1572, 0.0], [8.2096, 4.1048, 4.1048], [8.2096, 6.1572, 6.1572], [10.262, 4.1048, 6.1572], [10.262, 6.1572, 4.1048], [8.2096, 4.1048, 8.2096], [8.2096, 6.1572, 10.262], [10.262, 4.1048, 10.262], [10.262, 6.1572, 8.2096], [8.2096, 8.2096, 0.0], [8.2096, 10.262, 2.0524], [10.262, 8.2096, 2.0524], [10.262, 10.262, 0.0], [8.2096, 8.2096, 4.1048], [8.2096, 10.262, 6.1572], [10.262, 8.2096, 6.1572], [10.262, 10.262, 4.1048], [8.2096, 8.2096, 8.2096], [8.2096, 10.262, 10.262], [10.262, 8.2096, 10.262], [10.262, 10.262, 8.2096]]}}, {"cell": "grain with one Zn", "site": "in place of one Ag, 12 neighbours at 2.87 Å and the next at 4.12", "energy_from_the_grain_eV": 0.0, "k_mesh": [6, 6, 6], "energy_eV": -816947.2533863111, "stress_GPa": [[0.2026, 0.0, -0.0], [0.0, 0.2026, -0.0], [-0.0, -0.0, 0.2026]], "total_site_moment_bohr_magnetons": 0.0, "start_made_by": "relaxation in the learned potential PET-OMat", "start_angstrom": {"symbols": ["Zn", "Ag", "Ag", "Ag", "Ag", "Ag", "Ag", "Ag", "Ag", "Ag", "Ag", "Ag", "Ag", "Ag", "Ag", "Ag", "Ag", "Ag", "Ag", "Ag", "Ag", "Ag", "Ag", "Ag", "Ag", "Ag", "Ag", "Ag", "Ag", "Ag", "Ag", "Ag", "Ag", "Ag", "Ag", "Ag", "Ag", "Ag", "Ag", "Ag", "Ag", "Ag", "Ag", "Ag", "Ag", "Ag", "Ag", "Ag", "Ag", "Ag", "Ag", "Ag", "Ag", "Ag", "Ag", "Ag", "Ag", "Ag", "Ag", "Ag", "Ag", "Ag", "Ag", "Ag", "Ag", "Ag", "Ag", "Ag", "Ag", "Ag", "Ag", "Ag", "Ag", "Ag", "Ag", "Ag", "Ag", "Ag", "Ag", "Ag", "Ag", "Ag", "Ag", "Ag", "Ag", "Ag", "Ag", "Ag", "Ag", "Ag", "Ag", "Ag", "Ag", "Ag", "Ag", "Ag", "Ag", "Ag", "Ag", "Ag", "Ag", "Ag", "Ag", "Ag", "Ag", "Ag", "Ag", "Ag"], "cell": [[12.3144, 0.0, 0.0], [0.0, 12.3144, 0.0], [0.0, 0.0, 12.3144]], "positions": [[0.001141, 0.002503, 0.005775], [0.001141, 2.03483, 2.038102], [2.033469, 0.002503, 2.038102], [2.033469, 2.03483, 0.005775], [0.001141, 0.002503, 4.120834], [0.001141, 2.057307, 6.162975], [2.055945, 0.002503, 6.162975], [2.050855, 2.052217, 4.105264], [0.001141, 0.002503, 8.205116], [0.001141, 2.03483, 10.287848], [2.033469, 0.002503, 10.287848], [2.050855, 2.052217, 8.220686], [0.001141, 4.117562, 0.005775], [0.001141, 6.159703, 2.060579], [2.050855, 4.101992, 2.055489], [2.055945, 6.159703, 0.005775], [0.001141, 4.102313, 4.105585], [0.001141, 6.159703, 6.162975], [2.052411, 4.105924, 6.162975], [2.052411, 6.159703, 4.109196], [0.001141, 4.102313, 8.220365], [0.001141, 6.159703, 10.265372], [2.050855, 4.101992, 10.270461], [2.052411, 6.159703, 8.216754], [0.001141, 8.201844, 0.005775], [0.001141, 10.284576, 2.038102], [2.050855, 8.217414, 2.055489], [2.033469, 10.284576, 0.005775], [0.001141, 8.217094, 4.105585], [0.001141, 10.2621, 6.162975], [2.052411, 8.213482, 6.162975], [2.050855, 10.267189, 4.105264], [0.001141, 8.217094, 8.220365], [0.001141, 10.284576, 10.287848], [2.050855, 8.217414, 10.270461], [2.050855, 10.267189, 8.220686], [4.116201, 0.002503, 0.005775], [4.100631, 2.052217, 2.055489], [6.158341, 0.002503, 2.060579], [6.158341, 2.057307, 0.005775], [4.100951, 0.002503, 4.105585], [4.104563, 2.053773, 6.162975], [6.158341, 0.002503, 6.162975], [6.158341, 2.053773, 4.109196], [4.100951, 0.002503, 8.220365], [4.100631, 2.052217, 10.270461], [6.158341, 0.002503, 10.265372], [6.158341, 2.053773, 8.216754], [4.100951, 4.102313, 0.005775], [4.104563, 6.159703, 2.057045], [6.158341, 4.105924, 2.057045], [6.158341, 6.159703, 0.005775], [4.104774, 4.106136, 4.109408], [4.104934, 6.159703, 6.162975], [6.158341, 4.106296, 6.162975], [6.158341, 6.159703, 4.109568], [4.104774, 4.106136, 8.216542], [4.104563, 6.159703, 10.268905], [6.158341, 4.105924, 10.268905], [6.158341, 6.159703, 8.216383], [4.100951, 8.217094, 0.005775], [4.100631, 10.267189, 2.055489], [6.158341, 8.213482, 2.057045], [6.158341, 10.2621, 0.005775], [4.104774, 8.213271, 4.109408], [4.104563, 10.265633, 6.162975], [6.158341, 8.213111, 6.162975], [6.158341, 10.265633, 4.109196], [4.104774, 8.213271, 8.216542], [4.100631, 10.267189, 10.270461], [6.158341, 8.213482, 10.268905], [6.158341, 10.265633, 8.216754], [8.200482, 0.002503, 0.005775], [8.216052, 2.052217, 2.055489], [10.283214, 0.002503, 2.038102], [10.283214, 2.03483, 0.005775], [8.215732, 0.002503, 4.105585], [8.21212, 2.053773, 6.162975], [10.260738, 0.002503, 6.162975], [10.265828, 2.052217, 4.105264], [8.215732, 0.002503, 8.220365], [8.216052, 2.052217, 10.270461], [10.283214, 0.002503, 10.287848], [10.265828, 2.052217, 8.220686], [8.215732, 4.102313, 0.005775], [8.21212, 6.159703, 2.057045], [10.265828, 4.101992, 2.055489], [10.260738, 6.159703, 0.005775], [8.211909, 4.106136, 4.109408], [8.211749, 6.159703, 6.162975], [10.264272, 4.105924, 6.162975], [10.264272, 6.159703, 4.109196], [8.211909, 4.106136, 8.216542], [8.21212, 6.159703, 10.268905], [10.265828, 4.101992, 10.270461], [10.264272, 6.159703, 8.216754], [8.215732, 8.217094, 0.005775], [8.216052, 10.267189, 2.055489], [10.265828, 8.217414, 2.055489], [10.283214, 10.284576, 0.005775], [8.211909, 8.213271, 4.109408], [8.21212, 10.265633, 6.162975], [10.264272, 8.213482, 6.162975], [10.265828, 10.267189, 4.105264], [8.211909, 8.213271, 8.216542], [8.216052, 10.267189, 10.270461], [10.265828, 8.217414, 10.270461], [10.265828, 10.267189, 8.220686]]}, "relaxed_by_dft_angstrom": {"symbols": ["Zn", "Ag", "Ag", "Ag", "Ag", "Ag", "Ag", "Ag", "Ag", "Ag", "Ag", "Ag", "Ag", "Ag", "Ag", "Ag", "Ag", "Ag", "Ag", "Ag", "Ag", "Ag", "Ag", "Ag", "Ag", "Ag", "Ag", "Ag", "Ag", "Ag", "Ag", "Ag", "Ag", "Ag", "Ag", "Ag", "Ag", "Ag", "Ag", "Ag", "Ag", "Ag", "Ag", "Ag", "Ag", "Ag", "Ag", "Ag", "Ag", "Ag", "Ag", "Ag", "Ag", "Ag", "Ag", "Ag", "Ag", "Ag", "Ag", "Ag", "Ag", "Ag", "Ag", "Ag", "Ag", "Ag", "Ag", "Ag", "Ag", "Ag", "Ag", "Ag", "Ag", "Ag", "Ag", "Ag", "Ag", "Ag", "Ag", "Ag", "Ag", "Ag", "Ag", "Ag", "Ag", "Ag", "Ag", "Ag", "Ag", "Ag", "Ag", "Ag", "Ag", "Ag", "Ag", "Ag", "Ag", "Ag", "Ag", "Ag", "Ag", "Ag", "Ag", "Ag", "Ag", "Ag", "Ag", "Ag"], "cell": [[12.3144, 0.0, 0.0], [0.0, 12.3144, 0.0], [0.0, 0.0, 12.3144]], "positions": [[0.001141, 0.002503, 0.005775], [0.001141, 2.03483, 2.038102], [2.033469, 0.002503, 2.038102], [2.033469, 2.03483, 0.005775], [0.001141, 0.002503, 4.120834], [0.001141, 2.057307, 6.162975], [2.055945, 0.002503, 6.162975], [2.050855, 2.052217, 4.105264], [0.001141, 0.002503, 8.205116], [0.001141, 2.03483, 10.287848], [2.033469, 0.002503, 10.287848], [2.050855, 2.052217, 8.220686], [0.001141, 4.117562, 0.005775], [0.001141, 6.159703, 2.060579], [2.050855, 4.101992, 2.055489], [2.055945, 6.159703, 0.005775], [0.001141, 4.102313, 4.105585], [0.001141, 6.159703, 6.162975], [2.052411, 4.105924, 6.162975], [2.052411, 6.159703, 4.109196], [0.001141, 4.102313, 8.220365], [0.001141, 6.159703, 10.265372], [2.050855, 4.101992, 10.270461], [2.052411, 6.159703, 8.216754], [0.001141, 8.201844, 0.005775], [0.001141, 10.284576, 2.038102], [2.050855, 8.217414, 2.055489], [2.033469, 10.284576, 0.005775], [0.001141, 8.217093, 4.105585], [0.001141, 10.2621, 6.162975], [2.052411, 8.213482, 6.162975], [2.050855, 10.267189, 4.105264], [0.001141, 8.217093, 8.220365], [0.001141, 10.284576, 10.287848], [2.050855, 8.217414, 10.270461], [2.050855, 10.267189, 8.220686], [4.116201, 0.002503, 0.005775], [4.10063, 2.052217, 2.055489], [6.158341, 0.002503, 2.060579], [6.158341, 2.057307, 0.005775], [4.100951, 0.002503, 4.105585], [4.104562, 2.053773, 6.162975], [6.158341, 0.002503, 6.162975], [6.158341, 2.053773, 4.109196], [4.100951, 0.002503, 8.220365], [4.10063, 2.052217, 10.270461], [6.158341, 0.002503, 10.265372], [6.158341, 2.053773, 8.216754], [4.100951, 4.102313, 0.005775], [4.104562, 6.159703, 2.057045], [6.158341, 4.105924, 2.057045], [6.158341, 6.159703, 0.005775], [4.104774, 4.106136, 4.109408], [4.104934, 6.159703, 6.162975], [6.158341, 4.106296, 6.162975], [6.158341, 6.159703, 4.109568], [4.104774, 4.106136, 8.216542], [4.104562, 6.159703, 10.268905], [6.158341, 4.105924, 10.268905], [6.158341, 6.159703, 8.216383], [4.100951, 8.217093, 0.005775], [4.10063, 10.267189, 2.055489], [6.158341, 8.213482, 2.057045], [6.158341, 10.2621, 0.005775], [4.104774, 8.21327, 4.109408], [4.104562, 10.265633, 6.162975], [6.158341, 8.213111, 6.162975], [6.158341, 10.265633, 4.109196], [4.104774, 8.21327, 8.216542], [4.10063, 10.267189, 10.270461], [6.158341, 8.213482, 10.268905], [6.158341, 10.265633, 8.216754], [8.200482, 0.002503, 0.005775], [8.216052, 2.052217, 2.055489], [10.283214, 0.002503, 2.038102], [10.283214, 2.03483, 0.005775], [8.215732, 0.002503, 4.105585], [8.21212, 2.053773, 6.162975], [10.260738, 0.002503, 6.162975], [10.265828, 2.052217, 4.105264], [8.215732, 0.002503, 8.220365], [8.216052, 2.052217, 10.270461], [10.283214, 0.002503, 10.287848], [10.265828, 2.052217, 8.220686], [8.215732, 4.102313, 0.005775], [8.21212, 6.159703, 2.057045], [10.265828, 4.101992, 2.055489], [10.260738, 6.159703, 0.005775], [8.211909, 4.106136, 4.109408], [8.211749, 6.159703, 6.162975], [10.264272, 4.105924, 6.162975], [10.264272, 6.159703, 4.109196], [8.211909, 4.106136, 8.216542], [8.21212, 6.159703, 10.268905], [10.265828, 4.101992, 10.270461], [10.264272, 6.159703, 8.216754], [8.215732, 8.217093, 0.005775], [8.216052, 10.267189, 2.055489], [10.265828, 8.217414, 2.055489], [10.283214, 10.284576, 0.005775], [8.211909, 8.21327, 4.109408], [8.21212, 10.265633, 6.162975], [10.264272, 8.213482, 6.162975], [10.265828, 10.267189, 4.105264], [8.211909, 8.21327, 8.216542], [8.216052, 10.267189, 10.270461], [10.265828, 8.217414, 10.270461], [10.265828, 10.267189, 8.220686]]}}, {"cell": "clean Σ5(210) tilt boundary", "dft_version": "0.2.0", "k_mesh": [4, 4, 2], "energy_eV": -669141.2362920506, "stress_GPa": [[1.3057, 0.0132, -0.051], [0.0132, 1.2014, -0.0034], [-0.051, -0.0034, -0.1308]], "total_site_moment_bohr_magnetons": 0.0, "start_made_by": "relaxation in the learned potential PET-OMat", "start_angstrom": {"symbols": ["Ag", "Ag", "Ag", "Ag", "Ag", "Ag", "Ag", "Ag", "Ag", "Ag", "Ag", "Ag", "Ag", "Ag", "Ag", "Ag", "Ag", "Ag", "Ag", "Ag", "Ag", "Ag", "Ag", "Ag", "Ag", "Ag", "Ag", "Ag", "Ag", "Ag", "Ag", "Ag", "Ag", "Ag", "Ag", "Ag", "Ag", "Ag", "Ag", "Ag", "Ag", "Ag", "Ag", "Ag", "Ag", "Ag", "Ag", "Ag", "Ag", "Ag", "Ag", "Ag", "Ag", "Ag", "Ag", "Ag", "Ag", "Ag", "Ag", "Ag", "Ag", "Ag", "Ag", "Ag", "Ag", "Ag", "Ag", "Ag", "Ag", "Ag", "Ag", "Ag", "Ag", "Ag", "Ag", "Ag", "Ag", "Ag", "Ag", "Ag", "Ag", "Ag", "Ag", "Ag", "Ag", "Ag", "Ag", "Ag"], "cell": [[8.2096, 0.0, 0.0], [0.0, 9.178612, 0.0], [-2.086607, -0.99435, 21.018016]], "positions": [[4.089024, 8.256293, 16.627989], [6.142003, 0.903099, 17.234686], [4.088238, 2.681106, 18.264628], [4.086568, -0.025591, 19.234458], [6.138613, 1.785437, 20.091038], [6.138216, -0.969937, 21.029287], [2.067226, 1.858345, 0.949521], [4.119271, 3.669373, 1.806101], [4.117601, 0.962676, 2.775931], [2.063837, 2.740683, 3.805873], [2.064415, -0.023205, 4.41257], [4.09485, 1.889257, 15.314004], [6.152598, 3.696164, 14.006377], [2.047159, 0.931087, 13.394127], [4.10083, 2.707846, 12.372194], [4.102263, 0.012988, 11.399989], [2.05052, 1.821891, 10.520279], [4.103576, 3.630794, 9.64057], [4.10501, 0.935936, 8.668365], [6.158681, 2.712695, 7.646432], [2.053241, -0.052382, 7.034182], [4.11099, 1.754525, 5.726555], [6.141424, 3.666987, 16.627989], [-0.015197, 5.492405, 17.234686], [6.140638, 7.270412, 18.264628], [6.138968, 4.563715, 19.234458], [-0.018587, 6.374743, 20.091038], [-0.018984, 3.619369, 21.029287], [4.119626, 6.447651, 0.949521], [6.171671, 8.258678, 1.806101], [6.170001, 5.551982, 2.775931], [4.116237, 7.329989, 3.805873], [4.116815, 4.566101, 4.41257], [6.14725, 6.478562, 15.314004], [-0.004602, 8.28547, 14.006377], [4.099559, 5.520393, 13.394127], [6.15323, 7.297152, 12.372194], [6.154663, 4.602294, 11.399989], [4.10292, 6.411197, 10.520279], [6.155976, 8.2201, 9.64057], [6.15741, 5.525242, 8.668365], [0.001481, 7.302001, 7.646432], [4.105641, 4.536924, 7.034182], [6.16339, 6.343831, 5.726555], [-0.015776, 8.256293, 16.627989], [2.037203, 0.903099, 17.234686], [-0.016562, 2.681106, 18.264628], [-0.018232, -0.025591, 19.234458], [2.033813, 1.785437, 20.091038], [2.033416, -0.969937, 21.029287], [6.172026, 1.858345, 0.949521], [0.014471, 3.669373, 1.806101], [0.012801, 0.962676, 2.775931], [6.168637, 2.740683, 3.805873], [6.169215, -0.023205, 4.41257], [-0.00995, 1.889257, 15.314004], [2.047798, 3.696164, 14.006377], [6.151959, 0.931087, 13.394127], [-0.00397, 2.707846, 12.372194], [-0.002537, 0.012988, 11.399989], [6.15532, 1.821891, 10.520279], [-0.001224, 3.630794, 9.64057], [0.00021, 0.935936, 8.668365], [2.053881, 2.712695, 7.646432], [6.158041, -0.052382, 7.034182], [0.00619, 1.754525, 5.726555], [2.036624, 3.666987, 16.627989], [4.089603, 5.492405, 17.234686], [2.035838, 7.270412, 18.264628], [2.034168, 4.563715, 19.234458], [4.086213, 6.374743, 20.091038], [4.085816, 3.619369, 21.029287], [0.014826, 6.447651, 0.949521], [2.066871, 8.258678, 1.806101], [2.065201, 5.551982, 2.775931], [0.011437, 7.329989, 3.805873], [0.012015, 4.566101, 4.41257], [2.04245, 6.478562, 15.314004], [4.100198, 8.28547, 14.006377], [-0.005241, 5.520393, 13.394127], [2.04843, 7.297152, 12.372194], [2.049863, 4.602294, 11.399989], [-0.00188, 6.411197, 10.520279], [2.051176, 8.2201, 9.64057], [2.05261, 5.525242, 8.668365], [4.106281, 7.302001, 7.646432], [0.000841, 4.536924, 7.034182], [2.05859, 6.343831, 5.726555]]}, "relaxed_by_dft_angstrom": {"symbols": ["Ag", "Ag", "Ag", "Ag", "Ag", "Ag", "Ag", "Ag", "Ag", "Ag", "Ag", "Ag", "Ag", "Ag", "Ag", "Ag", "Ag", "Ag", "Ag", "Ag", "Ag", "Ag", "Ag", "Ag", "Ag", "Ag", "Ag", "Ag", "Ag", "Ag", "Ag", "Ag", "Ag", "Ag", "Ag", "Ag", "Ag", "Ag", "Ag", "Ag", "Ag", "Ag", "Ag", "Ag", "Ag", "Ag", "Ag", "Ag", "Ag", "Ag", "Ag", "Ag", "Ag", "Ag", "Ag", "Ag", "Ag", "Ag", "Ag", "Ag", "Ag", "Ag", "Ag", "Ag", "Ag", "Ag", "Ag", "Ag", "Ag", "Ag", "Ag", "Ag", "Ag", "Ag", "Ag", "Ag", "Ag", "Ag", "Ag", "Ag", "Ag", "Ag", "Ag", "Ag", "Ag", "Ag", "Ag", "Ag"], "cell": [[8.2096, 0.0, 0.0], [0.0, 9.178612, 0.0], [-2.086607, -0.99435, 21.018016]], "positions": [[4.089024, 8.256293, 16.627989], [6.142003, 0.903099, 17.234686], [4.088238, 2.681106, 18.264628], [4.086568, -0.025591, 19.234458], [6.138613, 1.785437, 20.091038], [6.138216, -0.969937, 21.029287], [2.067226, 1.858345, 0.949521], [4.119271, 3.669373, 1.806101], [4.117601, 0.962676, 2.775931], [2.063837, 2.740683, 3.805873], [2.064415, -0.023205, 4.41257], [4.09485, 1.889257, 15.314004], [6.152598, 3.696164, 14.006377], [2.047159, 0.931087, 13.394127], [4.10083, 2.707846, 12.372194], [4.102263, 0.012988, 11.399989], [2.05052, 1.821891, 10.520279], [4.103576, 3.630794, 9.64057], [4.10501, 0.935936, 8.668365], [6.158681, 2.712695, 7.646432], [2.053241, -0.052382, 7.034182], [4.11099, 1.754525, 5.726555], [6.141424, 3.666987, 16.627989], [-0.015197, 5.492405, 17.234686], [6.140638, 7.270412, 18.264628], [6.138968, 4.563715, 19.234458], [-0.018587, 6.374743, 20.091038], [-0.018984, 3.619369, 21.029287], [4.119626, 6.447651, 0.949521], [6.171671, 8.258679, 1.806101], [6.170001, 5.551982, 2.775931], [4.116237, 7.329989, 3.805873], [4.116815, 4.566101, 4.41257], [6.14725, 6.478563, 15.314004], [-0.004602, 8.28547, 14.006377], [4.099559, 5.520393, 13.394127], [6.15323, 7.297152, 12.372194], [6.154663, 4.602294, 11.399989], [4.10292, 6.411197, 10.520279], [6.155976, 8.2201, 9.64057], [6.15741, 5.525242, 8.668365], [0.001481, 7.302001, 7.646432], [4.105641, 4.536924, 7.034182], [6.16339, 6.343831, 5.726555], [-0.015776, 8.256293, 16.627989], [2.037203, 0.903099, 17.234686], [-0.016562, 2.681106, 18.264628], [-0.018232, -0.025591, 19.234458], [2.033813, 1.785437, 20.091038], [2.033416, -0.969937, 21.029287], [6.172026, 1.858345, 0.949521], [0.014471, 3.669373, 1.806101], [0.012801, 0.962676, 2.775931], [6.168637, 2.740683, 3.805873], [6.169215, -0.023205, 4.41257], [-0.00995, 1.889257, 15.314004], [2.047798, 3.696164, 14.006377], [6.151959, 0.931087, 13.394127], [-0.00397, 2.707846, 12.372194], [-0.002537, 0.012988, 11.399989], [6.15532, 1.821891, 10.520279], [-0.001224, 3.630794, 9.64057], [0.00021, 0.935936, 8.668365], [2.053881, 2.712695, 7.646432], [6.158041, -0.052382, 7.034182], [0.00619, 1.754525, 5.726555], [2.036624, 3.666987, 16.627989], [4.089603, 5.492405, 17.234686], [2.035838, 7.270412, 18.264628], [2.034168, 4.563715, 19.234458], [4.086213, 6.374743, 20.091038], [4.085816, 3.619369, 21.029287], [0.014826, 6.447651, 0.949521], [2.066871, 8.258679, 1.806101], [2.065201, 5.551982, 2.775931], [0.011437, 7.329989, 3.805873], [0.012015, 4.566101, 4.41257], [2.04245, 6.478563, 15.314004], [4.100198, 8.28547, 14.006377], [-0.005241, 5.520393, 13.394127], [2.04843, 7.297152, 12.372194], [2.049863, 4.602294, 11.399989], [-0.00188, 6.411197, 10.520279], [2.051176, 8.2201, 9.64057], [2.05261, 5.525242, 8.668365], [4.106281, 7.302001, 7.646432], [0.000841, 4.536924, 7.034182], [2.05859, 6.343831, 5.726555]]}}, {"cell": "Σ5(210) tilt boundary with one Zn", "site": "interstitial, 11 neighbours at 2.53–3.39 Å and the next at 4.10", "energy_from_the_grain_eV": -0.273, "k_mesh": [4, 4, 2], "energy_eV": -672467.1701914143, "stress_GPa": [[0.689, 0.0144, -0.035], [0.0144, 0.4701, -0.0018], [-0.035, -0.0018, -0.942]], "total_site_moment_bohr_magnetons": 0.0, "start_made_by": "relaxation in the learned potential PET-OMat", "start_angstrom": {"symbols": ["Ag", "Ag", "Ag", "Ag", "Ag", "Ag", "Ag", "Ag", "Ag", "Ag", "Ag", "Ag", "Ag", "Ag", "Ag", "Ag", "Ag", "Ag", "Ag", "Ag", "Ag", "Ag", "Ag", "Ag", "Ag", "Ag", "Ag", "Ag", "Ag", "Ag", "Ag", "Ag", "Ag", "Ag", "Ag", "Ag", "Ag", "Ag", "Ag", "Ag", "Ag", "Ag", "Ag", "Ag", "Ag", "Ag", "Ag", "Ag", "Ag", "Ag", "Ag", "Ag", "Ag", "Ag", "Ag", "Ag", "Ag", "Ag", "Ag", "Ag", "Ag", "Ag", "Ag", "Ag", "Ag", "Ag", "Ag", "Ag", "Ag", "Ag", "Ag", "Ag", "Ag", "Ag", "Ag", "Ag", "Ag", "Ag", "Ag", "Ag", "Ag", "Ag", "Ag", "Ag", "Ag", "Ag", "Ag", "Ag", "Zn"], "cell": [[8.2096, 0.0, 0.0], [0.0, 9.178612, 0.0], [-2.086607, -0.99435, 21.018016]], "positions": [[4.17549, 8.220378, 16.661809], [6.144792, 0.912173, 17.304666], [4.109024, 2.696564, 18.328488], [4.116658, -0.036472, 19.290804], [6.142497, 1.790713, 20.148818], [6.14286, -0.972973, 21.072535], [2.067683, 1.872849, 0.992686], [4.12202, 3.693242, 1.854254], [4.118077, 0.981455, 2.784421], [2.068252, 2.767833, 3.837568], [2.071004, -0.000461, 4.419781], [4.060497, 1.828829, 15.317647], [6.155431, 3.673811, 14.017196], [2.050146, 0.976035, 13.088751], [4.123062, 2.734865, 12.323964], [4.13374, 0.014376, 11.348852], [2.051798, 1.855753, 10.413757], [4.108299, 3.651225, 9.616886], [4.113069, 0.95564, 8.630202], [6.159239, 2.733699, 7.607642], [2.052821, -0.043307, 7.036709], [4.115104, 1.766037, 5.716541], [6.14323, 3.626514, 16.634448], [-0.023723, 5.453364, 17.267576], [6.14525, 7.237629, 18.325733], [6.143464, 4.551216, 19.261885], [-0.003348, 6.368341, 20.109065], [-0.017425, 3.637586, 21.074214], [4.122282, 6.459415, 0.967545], [6.167198, 8.270216, 1.81206], [6.17329, 5.581068, 2.800723], [4.119039, 7.355934, 3.822857], [4.120657, 4.599571, 4.431664], [6.14928, 6.411547, 15.322315], [-0.109836, 8.262316, 13.974889], [4.106808, 5.492792, 13.382307], [6.152375, 7.265691, 12.311241], [6.156256, 4.595553, 11.38985], [4.087806, 6.411409, 10.51725], [6.156364, 8.217653, 9.603895], [6.159133, 5.537506, 8.66836], [0.003947, 7.319089, 7.650372], [4.106986, 4.564556, 7.037861], [6.16672, 6.36779, 5.734878], [-0.094978, 8.221933, 16.659508], [2.038664, 0.936814, 17.534458], [-0.031634, 2.697334, 18.327777], [-0.04016, -0.036098, 19.289356], [2.037934, 1.80967, 20.195362], [2.036333, -0.962133, 21.036109], [6.178355, 1.871799, 0.994403], [0.01781, 3.688634, 1.837488], [0.020028, 0.982204, 2.79548], [6.171035, 2.769183, 3.832177], [6.170431, 0.001271, 4.402446], [0.029298, 1.82767, 15.316296], [2.048449, 3.648823, 14.002582], [6.153047, 0.962714, 13.328853], [-0.022307, 2.734106, 12.322584], [-0.032149, 0.013974, 11.348901], [6.156695, 1.837632, 10.46412], [-0.00395, 3.651998, 9.613205], [-0.006954, 0.954978, 8.631472], [2.053918, 2.735403, 7.59475], [6.158035, -0.043482, 7.013659], [0.005377, 1.764543, 5.718158], [2.039631, 3.619061, 16.643708], [4.103763, 5.45282, 17.268913], [2.03903, 7.257445, 18.256978], [2.037924, 4.55615, 19.24861], [4.079243, 6.367892, 20.106575], [4.091715, 3.637633, 21.075096], [0.018531, 6.462507, 0.971599], [2.077435, 8.272079, 1.819474], [2.068953, 5.57948, 2.800131], [0.015678, 7.358472, 3.819991], [0.015669, 4.59627, 4.421354], [2.044469, 6.258926, 15.330771], [4.205148, 8.264788, 13.977974], [-0.00958, 5.493216, 13.380286], [2.050679, 7.298472, 12.401851], [2.050546, 4.603661, 11.402561], [0.014209, 6.412451, 10.519188], [2.052216, 8.233145, 9.645772], [2.051581, 5.538881, 8.666645], [4.104208, 7.318731, 7.649207], [-0.001075, 4.564595, 7.030271], [2.058509, 6.366578, 5.734525], [2.043471, -0.253575, 15.301094]]}, "relaxed_by_dft_angstrom": {"symbols": ["Ag", "Ag", "Ag", "Ag", "Ag", "Ag", "Ag", "Ag", "Ag", "Ag", "Ag", "Ag", "Ag", "Ag", "Ag", "Ag", "Ag", "Ag", "Ag", "Ag", "Ag", "Ag", "Ag", "Ag", "Ag", "Ag", "Ag", "Ag", "Ag", "Ag", "Ag", "Ag", "Ag", "Ag", "Ag", "Ag", "Ag", "Ag", "Ag", "Ag", "Ag", "Ag", "Ag", "Ag", "Ag", "Ag", "Ag", "Ag", "Ag", "Ag", "Ag", "Ag", "Ag", "Ag", "Ag", "Ag", "Ag", "Ag", "Ag", "Ag", "Ag", "Ag", "Ag", "Ag", "Ag", "Ag", "Ag", "Ag", "Ag", "Ag", "Ag", "Ag", "Ag", "Ag", "Ag", "Ag", "Ag", "Ag", "Ag", "Ag", "Ag", "Ag", "Ag", "Ag", "Ag", "Ag", "Ag", "Ag", "Zn"], "cell": [[8.2096, 0.0, 0.0], [0.0, 9.178612, 0.0], [-2.086607, -0.99435, 21.018016]], "positions": [[4.17549, 8.220378, 16.661809], [6.144792, 0.912173, 17.304666], [4.109024, 2.696564, 18.328488], [4.116658, -0.036472, 19.290804], [6.142497, 1.790713, 20.148818], [6.14286, -0.972973, 21.072535], [2.067683, 1.872849, 0.992686], [4.12202, 3.693242, 1.854254], [4.118077, 0.981455, 2.784421], [2.068252, 2.767833, 3.837568], [2.071004, -0.000461, 4.419781], [4.060497, 1.828829, 15.317647], [6.155431, 3.673811, 14.017196], [2.050146, 0.976035, 13.088751], [4.123062, 2.734865, 12.323964], [4.13374, 0.014376, 11.348852], [2.051798, 1.855753, 10.413757], [4.108299, 3.651225, 9.616886], [4.113069, 0.95564, 8.630202], [6.159239, 2.733699, 7.607642], [2.052821, -0.043307, 7.036709], [4.115104, 1.766037, 5.716541], [6.14323, 3.626514, 16.634448], [-0.023723, 5.453364, 17.267576], [6.14525, 7.237629, 18.325733], [6.143464, 4.551216, 19.261885], [-0.003348, 6.368341, 20.109065], [-0.017425, 3.637586, 21.074214], [4.122282, 6.459415, 0.967545], [6.167198, 8.270216, 1.81206], [6.17329, 5.581068, 2.800723], [4.119039, 7.355934, 3.822857], [4.120657, 4.599571, 4.431664], [6.14928, 6.411547, 15.322315], [-0.109836, 8.262316, 13.974889], [4.106808, 5.492792, 13.382307], [6.152375, 7.265691, 12.311241], [6.156256, 4.595553, 11.38985], [4.087806, 6.411409, 10.51725], [6.156364, 8.217653, 9.603895], [6.159133, 5.537506, 8.66836], [0.003947, 7.319089, 7.650372], [4.106986, 4.564556, 7.037861], [6.16672, 6.36779, 5.734878], [-0.094978, 8.221933, 16.659508], [2.038664, 0.936814, 17.534458], [-0.031634, 2.697334, 18.327777], [-0.04016, -0.036098, 19.289356], [2.037934, 1.80967, 20.195362], [2.036333, -0.962133, 21.036109], [6.178355, 1.871799, 0.994403], [0.01781, 3.688634, 1.837488], [0.020028, 0.982204, 2.79548], [6.171035, 2.769183, 3.832177], [6.170431, 0.001271, 4.402446], [0.029298, 1.82767, 15.316296], [2.048449, 3.648823, 14.002582], [6.153047, 0.962714, 13.328853], [-0.022307, 2.734106, 12.322584], [-0.032149, 0.013974, 11.348901], [6.156695, 1.837632, 10.46412], [-0.00395, 3.651998, 9.613205], [-0.006954, 0.954978, 8.631472], [2.053918, 2.735403, 7.59475], [6.158035, -0.043482, 7.013659], [0.005377, 1.764543, 5.718158], [2.039631, 3.619061, 16.643708], [4.103763, 5.45282, 17.268913], [2.03903, 7.257445, 18.256978], [2.037924, 4.55615, 19.24861], [4.079243, 6.367892, 20.106575], [4.091715, 3.637633, 21.075096], [0.018531, 6.462507, 0.971599], [2.077435, 8.272079, 1.819474], [2.068953, 5.57948, 2.800131], [0.015678, 7.358472, 3.819991], [0.015669, 4.59627, 4.421354], [2.044469, 6.258926, 15.330771], [4.205148, 8.264788, 13.977974], [-0.00958, 5.493216, 13.380286], [2.050679, 7.298472, 12.401851], [2.050546, 4.603661, 11.402561], [0.014209, 6.412451, 10.519188], [2.052216, 8.233145, 9.645772], [2.051581, 5.538881, 8.666645], [4.104208, 7.318731, 7.649207], [-0.001075, 4.564595, 7.030271], [2.058509, 6.366578, 5.734525], [2.043471, -0.253575, 15.301094]]}}, {"cell": "Σ5(210) tilt boundary with one Zn", "site": "in place of one Ag, 0.2 Å from site 1, with like sites only 2.62 Å apart, 9 neighbours at 2.53–2.90 Å and the next at 3.42", "energy_from_the_grain_eV": -0.263, "k_mesh": [4, 4, 2], "energy_eV": -664863.2413708715, "stress_GPa": [[1.6278, 0.0122, -0.0391], [0.0122, 1.4018, 0.1196], [-0.0391, 0.1196, 0.3389]], "total_site_moment_bohr_magnetons": 0.0, "start_made_by": "relaxation in the learned potential PET-OMat", "start_angstrom": {"symbols": ["Ag", "Ag", "Ag", "Ag", "Ag", "Ag", "Ag", "Ag", "Ag", "Ag", "Ag", "Ag", "Ag", "Ag", "Ag", "Ag", "Ag", "Ag", "Ag", "Ag", "Ag", "Ag", "Ag", "Ag", "Ag", "Ag", "Ag", "Ag", "Ag", "Ag", "Ag", "Ag", "Ag", "Ag", "Ag", "Ag", "Ag", "Ag", "Ag", "Ag", "Ag", "Ag", "Ag", "Ag", "Zn", "Ag", "Ag", "Ag", "Ag", "Ag", "Ag", "Ag", "Ag", "Ag", "Ag", "Ag", "Ag", "Ag", "Ag", "Ag", "Ag", "Ag", "Ag", "Ag", "Ag", "Ag", "Ag", "Ag", "Ag", "Ag", "Ag", "Ag", "Ag", "Ag", "Ag", "Ag", "Ag", "Ag", "Ag", "Ag", "Ag", "Ag", "Ag", "Ag", "Ag", "Ag", "Ag", "Ag"], "cell": [[8.2096, 0.0, 0.0], [0.0, 9.178612, 0.0], [-2.086607, -0.99435, 21.018016]], "positions": [[4.090638, 8.217579, 16.638997], [6.243966, 0.783367, 17.119854], [4.089759, 2.554379, 18.242382], [4.088141, -0.101674, 19.233623], [6.144513, 1.710726, 20.06081], [6.146823, -1.033107, 21.022727], [2.068278, 1.794965, 0.924276], [4.120089, 3.609788, 1.796061], [4.117103, 0.907965, 2.774024], [2.065078, 2.688225, 3.786835], [2.066446, -0.070326, 4.427816], [4.094436, 1.891767, 15.321235], [6.137038, 3.803953, 14.019617], [2.037663, 1.02281, 13.416938], [4.099682, 2.790766, 12.385188], [4.100894, 0.095726, 11.419972], [2.041735, 1.900893, 10.542886], [4.101627, 3.708395, 9.654846], [4.102977, 1.002998, 8.689999], [6.158219, 2.775591, 7.659866], [2.047989, 0.01125, 7.055117], [4.110455, 1.763308, 5.73394], [6.1161, 3.587025, 16.63607], [-0.014479, 5.404425, 17.197109], [6.157322, 7.209509, 18.251595], [6.131725, 4.50037, 19.230705], [-0.016383, 6.304681, 20.089103], [-0.017494, 3.552794, 21.02198], [4.123192, 6.386674, 0.943649], [6.172758, 8.206632, 1.810139], [6.171975, 5.494551, 2.768165], [4.118219, 7.279326, 3.794893], [4.119157, 4.51483, 4.413127], [6.150383, 6.521921, 15.339566], [-0.006375, 8.404763, 14.201543], [4.09774, 5.624912, 13.397239], [6.181701, 7.395532, 12.421901], [6.151177, 4.697456, 11.41378], [4.10147, 6.504211, 10.545132], [6.164553, 8.298016, 9.673373], [6.153074, 5.59886, 8.680041], [-0.000835, 7.364414, 7.651735], [4.103107, 4.599415, 7.039871], [6.160423, 6.350999, 5.728496], [-0.014127, 8.055449, 16.714716], [1.937997, 0.782847, 17.120779], [-0.014893, 2.63253, 18.260805], [-0.015595, -0.096835, 19.176951], [2.032115, 1.711047, 20.061387], [2.027887, -1.033423, 21.023413], [6.173256, 1.796151, 0.936245], [0.016081, 3.610093, 1.795556], [0.016234, 0.907965, 2.774425], [6.169853, 2.687948, 3.78774], [6.17056, -0.069561, 4.425982], [-0.010341, 2.020265, 15.283314], [2.060216, 3.802561, 14.020581], [6.158408, 1.023002, 13.418406], [-0.005511, 2.813811, 12.385697], [-0.005202, 0.086797, 11.490756], [6.160605, 1.901333, 10.543154], [-0.002679, 3.710707, 9.651673], [-0.002152, 0.997356, 8.705709], [2.04975, 2.775856, 7.658669], [6.1583, 0.010298, 7.053821], [0.005903, 1.764264, 5.734576], [2.064876, 3.587315, 16.637072], [4.090469, 5.437363, 17.231995], [2.022742, 7.209672, 18.251163], [2.04535, 4.500704, 19.230243], [4.08839, 6.31504, 20.088647], [4.087269, 3.544429, 21.010993], [0.014005, 6.387205, 0.944047], [2.067673, 8.203086, 1.812734], [2.066967, 5.49636, 2.771546], [0.011764, 7.279121, 3.796899], [0.013545, 4.514218, 4.411962], [2.03859, 6.521967, 15.339667], [4.098386, 8.377986, 14.021523], [-0.006229, 5.623628, 13.427223], [2.016789, 7.395701, 12.421402], [2.050006, 4.697056, 11.414148], [-0.003411, 6.492527, 10.537296], [2.038848, 8.297801, 9.673822], [2.052447, 5.598777, 8.679746], [4.103364, 7.368484, 7.660149], [-0.002416, 4.600369, 7.037955], [2.060112, 6.351341, 5.729048]]}, "relaxed_by_dft_angstrom": {"symbols": ["Ag", "Ag", "Ag", "Ag", "Ag", "Ag", "Ag", "Ag", "Ag", "Ag", "Ag", "Ag", "Ag", "Ag", "Ag", "Ag", "Ag", "Ag", "Ag", "Ag", "Ag", "Ag", "Ag", "Ag", "Ag", "Ag", "Ag", "Ag", "Ag", "Ag", "Ag", "Ag", "Ag", "Ag", "Ag", "Ag", "Ag", "Ag", "Ag", "Ag", "Ag", "Ag", "Ag", "Ag", "Zn", "Ag", "Ag", "Ag", "Ag", "Ag", "Ag", "Ag", "Ag", "Ag", "Ag", "Ag", "Ag", "Ag", "Ag", "Ag", "Ag", "Ag", "Ag", "Ag", "Ag", "Ag", "Ag", "Ag", "Ag", "Ag", "Ag", "Ag", "Ag", "Ag", "Ag", "Ag", "Ag", "Ag", "Ag", "Ag", "Ag", "Ag", "Ag", "Ag", "Ag", "Ag", "Ag", "Ag"], "cell": [[8.2096, 0.0, 0.0], [0.0, 9.178612, 0.0], [-2.086607, -0.99435, 21.018016]], "positions": [[4.089092, 8.208591, 16.640728], [6.246739, 0.767288, 17.115519], [4.089321, 2.548298, 18.238836], [4.08864, -0.104174, 19.235304], [6.145957, 1.70962, 20.059339], [6.148039, -1.034037, 21.020311], [2.067982, 1.792925, 0.927674], [4.118404, 3.609393, 1.796529], [4.117687, 0.908457, 2.777224], [2.065982, 2.693005, 3.7944], [2.067168, -0.06703, 4.430971], [4.0929, 1.881375, 15.324389], [6.143948, 3.800956, 14.028107], [2.038777, 1.017166, 13.415048], [4.099749, 2.794214, 12.391138], [4.1001, 0.095623, 11.420215], [2.044552, 1.902224, 10.540256], [4.102038, 3.710331, 9.656021], [4.103248, 1.008139, 8.685945], [6.158497, 2.785933, 7.648147], [2.046611, 0.021539, 7.052014], [4.109337, 1.776468, 5.734012], [6.122809, 3.575477, 16.638306], [-0.015725, 5.40195, 17.196474], [6.159391, 7.205408, 18.246071], [6.130934, 4.500642, 19.229602], [-0.017283, 6.300567, 20.089505], [-0.017564, 3.553009, 21.022579], [4.123148, 6.385134, 0.948338], [6.172846, 8.205699, 1.807488], [6.172458, 5.496167, 2.775157], [4.119096, 7.285749, 3.805496], [4.118546, 4.517167, 4.416427], [6.15969, 6.514071, 15.339916], [-0.005513, 8.396918, 14.205336], [4.098893, 5.619976, 13.408328], [6.182109, 7.397212, 12.422419], [6.150152, 4.696476, 11.412994], [4.101067, 6.504369, 10.545777], [6.16226, 8.299806, 9.671769], [6.152247, 5.603461, 8.677913], [-0.001138, 7.376406, 7.646729], [4.102929, 4.608995, 7.036975], [6.163673, 6.37036, 5.729895], [-0.013209, 8.056415, 16.708199], [1.933988, 0.768679, 17.121808], [-0.016233, 2.626509, 18.261333], [-0.017564, -0.102514, 19.173697], [2.029833, 1.709456, 20.060309], [2.025921, -1.033724, 21.019971], [6.173551, 1.795301, 0.941253], [0.017202, 3.609328, 1.796292], [0.016616, 0.907729, 2.778278], [6.170928, 2.693131, 3.799308], [6.170586, -0.066306, 4.426831], [-0.010311, 1.990235, 15.280936], [2.055266, 3.799925, 14.028304], [6.159411, 1.017731, 13.41619], [-0.004974, 2.812965, 12.384668], [-0.00483, 0.085613, 11.484715], [6.157763, 1.902096, 10.540985], [-0.002971, 3.71231, 9.651942], [-0.00285, 1.001693, 8.705845], [2.048376, 2.786588, 7.64995], [6.159488, 0.020085, 7.048256], [0.008467, 1.778278, 5.735304], [2.05703, 3.576606, 16.63879], [4.09043, 5.425153, 17.214124], [2.018674, 7.204334, 18.247319], [2.045691, 4.500258, 19.230269], [4.088052, 6.313138, 20.083728], [4.087231, 3.543515, 21.011465], [0.013529, 6.385616, 0.947955], [2.067675, 8.202101, 1.812615], [2.066861, 5.497802, 2.77744], [0.01285, 7.286288, 3.805874], [0.0149, 4.517172, 4.416343], [2.027743, 6.510363, 15.341153], [4.099954, 8.373721, 14.028259], [-0.005434, 5.618875, 13.417064], [2.017848, 7.396783, 12.423618], [2.050096, 4.696444, 11.413317], [-0.003542, 6.494088, 10.533765], [2.041327, 8.2993, 9.673513], [2.052829, 5.603418, 8.677708], [4.103033, 7.37957, 7.648991], [-0.001547, 4.612284, 7.035991], [2.058786, 6.371597, 5.730556]]}}, {"cell": "Σ5(210) tilt boundary with one Zn", "site": "in place of one Ag, 0.0 Å from site 6, 12 neighbours at 2.69–3.05 Å and the next at 4.04", "energy_from_the_grain_eV": -0.018, "k_mesh": [4, 4, 2], "energy_eV": -664863.0030154192, "stress_GPa": [[1.4669, 0.013, -0.0385], [0.013, 1.4039, 0.0439], [-0.0385, 0.0439, 0.1182]], "total_site_moment_bohr_magnetons": 0.0, "start_made_by": "relaxation in the learned potential PET-OMat", "start_angstrom": {"symbols": ["Ag", "Ag", "Ag", "Ag", "Ag", "Ag", "Ag", "Ag", "Ag", "Ag", "Ag", "Ag", "Ag", "Ag", "Ag", "Ag", "Ag", "Ag", "Ag", "Ag", "Ag", "Ag", "Ag", "Ag", "Ag", "Ag", "Ag", "Ag", "Ag", "Ag", "Ag", "Ag", "Ag", "Ag", "Ag", "Ag", "Ag", "Ag", "Ag", "Ag", "Ag", "Ag", "Ag", "Ag", "Ag", "Ag", "Ag", "Ag", "Ag", "Ag", "Ag", "Ag", "Ag", "Ag", "Ag", "Ag", "Ag", "Ag", "Ag", "Ag", "Ag", "Ag", "Ag", "Ag", "Ag", "Ag", "Ag", "Ag", "Ag", "Ag", "Ag", "Ag", "Ag", "Zn", "Ag", "Ag", "Ag", "Ag", "Ag", "Ag", "Ag", "Ag", "Ag", "Ag", "Ag", "Ag", "Ag", "Ag"], "cell": [[8.2096, 0.0, 0.0], [0.0, 9.178612, 0.0], [-2.086607, -0.99435, 21.018016]], "positions": [[4.087244, 8.262784, 16.640645], [6.139082, 0.914181, 17.2468], [4.08758, 2.693748, 18.283906], [4.086852, -0.019255, 19.251379], [6.137512, 1.793785, 20.105411], [6.156662, -0.961393, 21.055842], [2.066853, 1.846351, 0.97077], [4.110316, 3.688723, 1.812211], [4.118164, 0.972786, 2.770734], [2.064171, 2.75514, 3.818636], [2.064903, -0.048715, 4.332286], [4.095562, 1.892097, 15.324038], [6.155119, 3.693962, 14.017278], [2.04846, 0.928985, 13.399785], [4.103347, 2.702121, 12.378975], [4.098682, 0.004009, 11.399412], [2.051857, 1.812346, 10.523172], [4.105112, 3.61572, 9.643523], [4.094746, 0.918902, 8.658788], [6.157985, 2.690363, 7.644582], [2.053303, -0.069144, 6.978431], [4.10383, 1.742162, 5.715756], [6.137818, 3.680492, 16.642689], [-0.0158, 5.504786, 17.263605], [6.142447, 7.282253, 18.284942], [6.141225, 4.579539, 19.256075], [-0.018502, 6.397738, 20.135719], [-0.019245, 3.619438, 21.039986], [4.093099, 6.486682, 0.976425], [6.17106, 8.274222, 1.815598], [6.170189, 5.559808, 2.775692], [4.138086, 7.345285, 3.815757], [4.10838, 4.585764, 4.412883], [6.149006, 6.479966, 15.32615], [-0.002277, 8.282979, 14.008216], [4.099968, 5.517772, 13.401467], [6.152851, 7.291931, 12.376447], [6.155201, 4.592848, 11.405052], [4.099998, 6.400653, 10.52147], [6.155552, 8.206869, 9.644168], [6.157176, 5.510438, 8.671087], [0.005598, 7.286698, 7.647937], [4.106334, 4.515262, 7.035215], [6.162926, 6.333721, 5.736668], [-0.017148, 8.262513, 16.632794], [2.037663, 0.914152, 17.245801], [-0.017483, 2.696894, 18.275869], [-0.017927, -0.005197, 19.232634], [2.035344, 1.793546, 20.104518], [2.014449, -0.960938, 21.055948], [6.171912, 1.878083, 0.958363], [0.022799, 3.688693, 1.812493], [0.012685, 0.9726, 2.770526], [6.168573, 2.762835, 3.814657], [6.1698, 0.006097, 4.41963], [-0.011663, 1.89089, 15.32384], [2.047362, 3.694153, 14.0174], [6.152457, 0.926662, 13.395357], [-0.003842, 2.700519, 12.378244], [0.00179, 0.004194, 11.396901], [6.155142, 1.807448, 10.517804], [-0.002068, 3.615111, 9.64356], [0.009822, 0.918796, 8.65851], [2.052661, 2.692973, 7.641613], [6.156489, -0.073765, 7.039083], [0.012579, 1.741906, 5.715561], [2.037681, 3.680151, 16.642464], [4.088239, 5.504812, 17.257001], [2.032908, 7.282301, 18.284864], [2.031832, 4.579076, 19.255513], [4.086097, 6.390535, 20.112582], [4.085733, 3.645214, 21.045773], [0.040741, 6.486954, 0.977027], [2.066187, 8.279784, 1.784915], [2.065389, 5.623444, 2.783724], [-0.009503, 7.344992, 3.817527], [0.021174, 4.585133, 4.412801], [2.040692, 6.47921, 15.325113], [4.100381, 8.284103, 14.014685], [-0.003479, 5.518478, 13.39547], [2.051285, 7.294535, 12.369498], [2.050809, 4.592087, 11.405708], [0.001572, 6.401487, 10.52156], [2.052059, 8.213486, 9.617451], [2.05235, 5.504914, 8.670556], [4.100943, 7.285202, 7.648715], [-0.002665, 4.516296, 7.03542], [2.057983, 6.336136, 5.734787]]}, "relaxed_by_dft_angstrom": {"symbols": ["Ag", "Ag", "Ag", "Ag", "Ag", "Ag", "Ag", "Ag", "Ag", "Ag", "Ag", "Ag", "Ag", "Ag", "Ag", "Ag", "Ag", "Ag", "Ag", "Ag", "Ag", "Ag", "Ag", "Ag", "Ag", "Ag", "Ag", "Ag", "Ag", "Ag", "Ag", "Ag", "Ag", "Ag", "Ag", "Ag", "Ag", "Ag", "Ag", "Ag", "Ag", "Ag", "Ag", "Ag", "Ag", "Ag", "Ag", "Ag", "Ag", "Ag", "Ag", "Ag", "Ag", "Ag", "Ag", "Ag", "Ag", "Ag", "Ag", "Ag", "Ag", "Ag", "Ag", "Ag", "Ag", "Ag", "Ag", "Ag", "Ag", "Ag", "Ag", "Ag", "Ag", "Zn", "Ag", "Ag", "Ag", "Ag", "Ag", "Ag", "Ag", "Ag", "Ag", "Ag", "Ag", "Ag", "Ag", "Ag"], "cell": [[8.2096, 0.0, 0.0], [0.0, 9.178612, 0.0], [-2.086607, -0.99435, 21.018016]], "positions": [[4.087244, 8.262784, 16.640645], [6.139082, 0.914181, 17.2468], [4.08758, 2.693748, 18.283906], [4.086852, -0.019255, 19.251379], [6.137512, 1.793785, 20.105411], [6.156662, -0.961393, 21.055842], [2.066853, 1.846351, 0.97077], [4.110316, 3.688723, 1.812211], [4.118164, 0.972786, 2.770734], [2.064171, 2.75514, 3.818636], [2.064903, -0.048715, 4.332286], [4.095562, 1.892097, 15.324038], [6.155119, 3.693962, 14.017278], [2.04846, 0.928985, 13.399785], [4.103347, 2.702121, 12.378975], [4.098682, 0.004009, 11.399412], [2.051857, 1.812346, 10.523172], [4.105112, 3.61572, 9.643523], [4.094746, 0.918902, 8.658788], [6.157985, 2.690363, 7.644582], [2.053303, -0.069144, 6.978431], [4.10383, 1.742162, 5.715756], [6.137818, 3.680492, 16.642689], [-0.0158, 5.504786, 17.263605], [6.142447, 7.282253, 18.284942], [6.141225, 4.579539, 19.256075], [-0.018502, 6.397738, 20.135719], [-0.019245, 3.619438, 21.039986], [4.093099, 6.486682, 0.976425], [6.17106, 8.274222, 1.815598], [6.170189, 5.559808, 2.775692], [4.138086, 7.345285, 3.815757], [4.10838, 4.585764, 4.412883], [6.149006, 6.479966, 15.32615], [-0.002277, 8.282979, 14.008216], [4.099968, 5.517772, 13.401467], [6.152851, 7.291931, 12.376447], [6.155201, 4.592848, 11.405052], [4.099998, 6.400653, 10.52147], [6.155552, 8.206869, 9.644168], [6.157176, 5.510438, 8.671087], [0.005598, 7.286698, 7.647937], [4.106334, 4.515262, 7.035215], [6.162926, 6.333721, 5.736668], [-0.017148, 8.262513, 16.632794], [2.037663, 0.914152, 17.245801], [-0.017483, 2.696894, 18.275869], [-0.017927, -0.005197, 19.232634], [2.035344, 1.793546, 20.104518], [2.014449, -0.960938, 21.055948], [6.171912, 1.878083, 0.958363], [0.022799, 3.688693, 1.812493], [0.012685, 0.9726, 2.770526], [6.168573, 2.762835, 3.814657], [6.1698, 0.006097, 4.41963], [-0.011663, 1.89089, 15.32384], [2.047362, 3.694153, 14.0174], [6.152457, 0.926662, 13.395357], [-0.003842, 2.700519, 12.378244], [0.00179, 0.004194, 11.396901], [6.155142, 1.807448, 10.517804], [-0.002068, 3.615111, 9.64356], [0.009822, 0.918796, 8.65851], [2.052661, 2.692973, 7.641613], [6.156489, -0.073765, 7.039083], [0.012579, 1.741906, 5.715561], [2.037681, 3.680151, 16.642464], [4.088239, 5.504812, 17.257001], [2.032908, 7.282301, 18.284864], [2.031832, 4.579076, 19.255513], [4.086097, 6.390535, 20.112582], [4.085733, 3.645214, 21.045773], [0.040741, 6.486954, 0.977027], [2.066187, 8.279784, 1.784915], [2.065389, 5.623444, 2.783724], [-0.009503, 7.344992, 3.817527], [0.021174, 4.585133, 4.412801], [2.040692, 6.47921, 15.325113], [4.100381, 8.284103, 14.014685], [-0.003479, 5.518478, 13.39547], [2.051285, 7.294535, 12.369498], [2.050809, 4.592087, 11.405708], [0.001572, 6.401487, 10.52156], [2.052059, 8.213486, 9.617451], [2.05235, 5.504914, 8.670556], [4.100943, 7.285202, 7.648715], [-0.002665, 4.516296, 7.03542], [2.057983, 6.336136, 5.734787]]}}, {"cell": "clean Σ9(221) tilt boundary", "dft_version": "0.2.0", "k_mesh": [4, 4, 2], "energy_eV": -729973.9654584253, "stress_GPa": [[0.9094, 0.0, -0.0], [0.0, -0.1898, 0.0012], [-0.0, 0.0012, -0.1653]], "total_site_moment_bohr_magnetons": 0.0, "start_made_by": "relaxation in the learned potential PET-OMat", "start_angstrom": {"symbols": ["Ag", "Ag", "Ag", "Ag", "Ag", "Ag", "Ag", "Ag", "Ag", "Ag", "Ag", "Ag", "Ag", "Ag", "Ag", "Ag", "Ag", "Ag", "Ag", "Ag", "Ag", "Ag", "Ag", "Ag", "Ag", "Ag", "Ag", "Ag", "Ag", "Ag", "Ag", "Ag", "Ag", "Ag", "Ag", "Ag", "Ag", "Ag", "Ag", "Ag", "Ag", "Ag", "Ag", "Ag", "Ag", "Ag", "Ag", "Ag", "Ag", "Ag", "Ag", "Ag", "Ag", "Ag", "Ag", "Ag", "Ag", "Ag", "Ag", "Ag", "Ag", "Ag", "Ag", "Ag", "Ag", "Ag", "Ag", "Ag", "Ag", "Ag", "Ag", "Ag", "Ag", "Ag", "Ag", "Ag", "Ag", "Ag", "Ag", "Ag", "Ag", "Ag", "Ag", "Ag", "Ag", "Ag", "Ag", "Ag", "Ag", "Ag", "Ag", "Ag", "Ag", "Ag", "Ag", "Ag"], "cell": [[8.707596, 0.0, -0.0], [-0.0, 8.707596, -0.0], [0.0, -0.87076, 22.539511]], "positions": [[0.721107, 5.164327, 16.982692], [2.172373, 0.85327, 18.207372], [0.721107, 3.188183, 18.85959], [2.172373, 5.669962, 19.395938], [0.721107, -0.659623, 20.12996], [2.172373, 1.745143, 20.911504], [0.721107, 4.210205, 21.51801], [2.172373, 6.636723, 22.15543], [0.721107, 1.18628, 0.41057], [2.172373, 3.612797, 1.04799], [0.721107, 6.07786, 1.654497], [2.172373, 8.482626, 2.43604], [0.721107, 2.153041, 3.170062], [2.172373, 4.634819, 3.706411], [0.721107, 6.969732, 4.358628], [2.172373, 2.658675, 5.583309], [2.172373, 7.520952, 16.382705], [0.721107, 1.277627, 15.784224], [2.172373, 3.648886, 15.05628], [0.721107, 6.07953, 14.312937], [2.172373, -0.187838, 13.683051], [0.721107, 2.218915, 13.018023], [2.172373, 4.634779, 12.289835], [0.721107, 7.057175, 11.613167], [2.172373, 0.765828, 10.952833], [0.721107, 3.188224, 10.276165], [2.172373, 5.604088, 9.547977], [0.721107, 8.010841, 8.882949], [2.172373, 1.743473, 8.253064], [0.721107, 4.174116, 7.50972], [2.172373, 6.545376, 6.781776], [0.721107, 0.302051, 6.183296], [3.623639, 5.164327, 16.982692], [5.074905, 0.85327, 18.207372], [3.623639, 3.188183, 18.85959], [5.074905, 5.669962, 19.395938], [3.623639, -0.659623, 20.12996], [5.074905, 1.745143, 20.911504], [3.623639, 4.210205, 21.51801], [5.074905, 6.636723, 22.15543], [3.623639, 1.18628, 0.41057], [5.074905, 3.612797, 1.04799], [3.623639, 6.07786, 1.654497], [5.074905, 8.482626, 2.43604], [3.623639, 2.153041, 3.170062], [5.074905, 4.634819, 3.706411], [3.623639, 6.969732, 4.358628], [5.074905, 2.658675, 5.583309], [5.074905, 7.520952, 16.382705], [3.623639, 1.277627, 15.784224], [5.074905, 3.648886, 15.05628], [3.623639, 6.07953, 14.312937], [5.074905, -0.187838, 13.683051], [3.623639, 2.218915, 13.018023], [5.074905, 4.634779, 12.289835], [3.623639, 7.057175, 11.613167], [5.074905, 0.765828, 10.952833], [3.623639, 3.188224, 10.276165], [5.074905, 5.604088, 9.547977], [3.623639, 8.010841, 8.882949], [5.074905, 1.743473, 8.253064], [3.623639, 4.174116, 7.50972], [5.074905, 6.545376, 6.781776], [3.623639, 0.302051, 6.183296], [6.526171, 5.164327, 16.982692], [7.977437, 0.85327, 18.207372], [6.526171, 3.188183, 18.85959], [7.977437, 5.669962, 19.395938], [6.526171, -0.659623, 20.12996], [7.977437, 1.745143, 20.911504], [6.526171, 4.210205, 21.51801], [7.977437, 6.636723, 22.15543], [6.526171, 1.18628, 0.41057], [7.977437, 3.612797, 1.04799], [6.526171, 6.07786, 1.654497], [7.977437, 8.482626, 2.43604], [6.526171, 2.153041, 3.170062], [7.977437, 4.634819, 3.706411], [6.526171, 6.969732, 4.358628], [7.977437, 2.658675, 5.583309], [7.977437, 7.520952, 16.382705], [6.526171, 1.277627, 15.784224], [7.977437, 3.648886, 15.05628], [6.526171, 6.07953, 14.312937], [7.977437, -0.187838, 13.683051], [6.526171, 2.218915, 13.018023], [7.977437, 4.634779, 12.289835], [6.526171, 7.057175, 11.613167], [7.977437, 0.765828, 10.952833], [6.526171, 3.188224, 10.276165], [7.977437, 5.604088, 9.547977], [6.526171, 8.010841, 8.882949], [7.977437, 1.743473, 8.253064], [6.526171, 4.174116, 7.50972], [7.977437, 6.545376, 6.781776], [6.526171, 0.302051, 6.183296]]}, "relaxed_by_dft_angstrom": {"symbols": ["Ag", "Ag", "Ag", "Ag", "Ag", "Ag", "Ag", "Ag", "Ag", "Ag", "Ag", "Ag", "Ag", "Ag", "Ag", "Ag", "Ag", "Ag", "Ag", "Ag", "Ag", "Ag", "Ag", "Ag", "Ag", "Ag", "Ag", "Ag", "Ag", "Ag", "Ag", "Ag", "Ag", "Ag", "Ag", "Ag", "Ag", "Ag", "Ag", "Ag", "Ag", "Ag", "Ag", "Ag", "Ag", "Ag", "Ag", "Ag", "Ag", "Ag", "Ag", "Ag", "Ag", "Ag", "Ag", "Ag", "Ag", "Ag", "Ag", "Ag", "Ag", "Ag", "Ag", "Ag", "Ag", "Ag", "Ag", "Ag", "Ag", "Ag", "Ag", "Ag", "Ag", "Ag", "Ag", "Ag", "Ag", "Ag", "Ag", "Ag", "Ag", "Ag", "Ag", "Ag", "Ag", "Ag", "Ag", "Ag", "Ag", "Ag", "Ag", "Ag", "Ag", "Ag", "Ag", "Ag"], "cell": [[8.707596, 0.0, 0.0], [0.0, 8.707596, 0.0], [0.0, -0.87076, 22.539511]], "positions": [[0.721107, 5.164327, 16.982692], [2.172373, 0.85327, 18.207372], [0.721107, 3.188183, 18.85959], [2.172373, 5.669962, 19.395938], [0.721107, -0.659623, 20.12996], [2.172373, 1.745143, 20.911504], [0.721107, 4.210205, 21.51801], [2.172373, 6.636723, 22.15543], [0.721107, 1.18628, 0.41057], [2.172373, 3.612797, 1.04799], [0.721107, 6.07786, 1.654497], [2.172373, 8.482626, 2.43604], [0.721107, 2.153041, 3.170062], [2.172373, 4.634819, 3.706411], [0.721107, 6.969732, 4.358628], [2.172373, 2.658675, 5.583309], [2.172373, 7.520952, 16.382705], [0.721107, 1.277627, 15.784224], [2.172373, 3.648886, 15.05628], [0.721107, 6.07953, 14.312937], [2.172373, -0.187838, 13.683051], [0.721107, 2.218915, 13.018023], [2.172373, 4.634779, 12.289835], [0.721107, 7.057175, 11.613167], [2.172373, 0.765828, 10.952833], [0.721107, 3.188224, 10.276165], [2.172373, 5.604088, 9.547977], [0.721107, 8.010841, 8.882949], [2.172373, 1.743473, 8.253064], [0.721107, 4.174116, 7.50972], [2.172373, 6.545376, 6.781776], [0.721107, 0.302051, 6.183296], [3.623639, 5.164327, 16.982692], [5.074905, 0.85327, 18.207372], [3.623639, 3.188183, 18.85959], [5.074905, 5.669962, 19.395938], [3.623639, -0.659623, 20.12996], [5.074905, 1.745143, 20.911504], [3.623639, 4.210205, 21.51801], [5.074905, 6.636723, 22.15543], [3.623639, 1.18628, 0.41057], [5.074905, 3.612797, 1.04799], [3.623639, 6.07786, 1.654497], [5.074905, 8.482626, 2.43604], [3.623639, 2.153041, 3.170062], [5.074905, 4.634819, 3.706411], [3.623639, 6.969732, 4.358628], [5.074905, 2.658675, 5.583309], [5.074905, 7.520952, 16.382705], [3.623639, 1.277627, 15.784224], [5.074905, 3.648886, 15.05628], [3.623639, 6.07953, 14.312937], [5.074905, -0.187838, 13.683051], [3.623639, 2.218915, 13.018023], [5.074905, 4.634779, 12.289835], [3.623639, 7.057175, 11.613167], [5.074905, 0.765828, 10.952833], [3.623639, 3.188224, 10.276165], [5.074905, 5.604088, 9.547977], [3.623639, 8.010841, 8.882949], [5.074905, 1.743473, 8.253064], [3.623639, 4.174116, 7.50972], [5.074905, 6.545376, 6.781776], [3.623639, 0.302051, 6.183296], [6.526171, 5.164327, 16.982692], [7.977437, 0.85327, 18.207372], [6.526171, 3.188183, 18.85959], [7.977437, 5.669962, 19.395938], [6.526171, -0.659623, 20.12996], [7.977437, 1.745143, 20.911504], [6.526171, 4.210205, 21.51801], [7.977437, 6.636723, 22.15543], [6.526171, 1.18628, 0.41057], [7.977437, 3.612797, 1.04799], [6.526171, 6.07786, 1.654497], [7.977437, 8.482626, 2.43604], [6.526171, 2.153041, 3.170062], [7.977437, 4.634819, 3.706411], [6.526171, 6.969732, 4.358628], [7.977437, 2.658675, 5.583309], [7.977437, 7.520952, 16.382705], [6.526171, 1.277627, 15.784224], [7.977437, 3.648886, 15.05628], [6.526171, 6.07953, 14.312937], [7.977437, -0.187838, 13.683051], [6.526171, 2.218915, 13.018023], [7.977437, 4.634779, 12.289835], [6.526171, 7.057175, 11.613167], [7.977437, 0.765828, 10.952833], [6.526171, 3.188224, 10.276165], [7.977437, 5.604088, 9.547977], [6.526171, 8.010841, 8.882949], [7.977437, 1.743473, 8.253064], [6.526171, 4.174116, 7.50972], [7.977437, 6.545376, 6.781776], [6.526171, 0.302051, 6.183296]]}}, {"cell": "Σ9(221) tilt boundary with one Zn", "site": "in place of one Ag, 0.1 Å from site 1, with like sites only 2.90 Å apart, 10 neighbours at 2.63–2.90 Å and the next at 4.02", "energy_from_the_grain_eV": -0.101, "k_mesh": [4, 4, 2], "energy_eV": -725695.8099997311, "stress_GPa": [[1.1068, -0.0, -0.0], [-0.0, -0.0091, -0.0323], [-0.0, -0.0323, 0.2479]], "total_site_moment_bohr_magnetons": 0.0, "start_made_by": "relaxation in the learned potential PET-OMat", "start_angstrom": {"symbols": ["Ag", "Ag", "Ag", "Ag", "Ag", "Ag", "Ag", "Ag", "Ag", "Ag", "Ag", "Ag", "Ag", "Ag", "Ag", "Zn", "Ag", "Ag", "Ag", "Ag", "Ag", "Ag", "Ag", "Ag", "Ag", "Ag", "Ag", "Ag", "Ag", "Ag", "Ag", "Ag", "Ag", "Ag", "Ag", "Ag", "Ag", "Ag", "Ag", "Ag", "Ag", "Ag", "Ag", "Ag", "Ag", "Ag", "Ag", "Ag", "Ag", "Ag", "Ag", "Ag", "Ag", "Ag", "Ag", "Ag", "Ag", "Ag", "Ag", "Ag", "Ag", "Ag", "Ag", "Ag", "Ag", "Ag", "Ag", "Ag", "Ag", "Ag", "Ag", "Ag", "Ag", "Ag", "Ag", "Ag", "Ag", "Ag", "Ag", "Ag", "Ag", "Ag", "Ag", "Ag", "Ag", "Ag", "Ag", "Ag", "Ag", "Ag", "Ag", "Ag", "Ag", "Ag", "Ag", "Ag"], "cell": [[8.707596, 0.0, 0.0], [0.0, 8.707596, 0.0], [0.0, -0.87076, 22.539511]], "positions": [[0.722885, 5.163584, 16.989998], [2.173317, 0.854635, 18.216886], [0.723306, 3.188806, 18.879202], [2.173317, 5.665994, 19.412605], [0.723001, -0.661213, 20.147344], [2.173317, 1.742402, 20.93739], [0.723996, 4.198097, 21.545814], [2.173317, 6.629111, 22.176568], [0.723606, 1.185913, 0.437277], [2.173317, 3.60051, 1.109585], [0.732961, 6.052402, 1.684673], [2.173317, 8.468275, 2.445439], [0.736106, 2.125724, 3.241169], [2.173317, 4.572611, 3.850436], [0.724151, 6.958156, 4.364553], [2.173317, 2.60779, 5.604298], [2.173317, 7.524911, 16.382914], [0.722804, 1.282333, 15.784902], [2.173317, 3.657412, 15.05069], [0.723253, 6.086625, 14.31101], [2.173317, -0.177146, 13.674759], [0.722772, 2.230839, 13.008987], [2.173317, 4.648224, 12.27627], [0.723007, 7.072081, 11.601616], [2.173317, 0.787543, 10.931985], [0.724712, 3.205825, 10.25236], [2.173317, 5.621644, 9.528547], [0.722392, 8.040376, 8.866998], [2.173317, 1.773825, 8.201231], [0.745104, 4.193858, 7.44923], [2.173317, 6.593258, 6.784215], [0.731912, 0.34414, 6.132211], [3.623749, 5.163584, 16.989998], [5.074623, 0.85282, 18.214523], [3.623329, 3.188806, 18.879202], [5.074638, 5.664749, 19.411391], [3.623633, -0.661213, 20.147344], [5.075296, 1.738463, 20.926225], [3.622639, 4.198097, 21.545814], [5.071306, 6.627708, 22.173213], [3.623029, 1.185913, 0.437277], [5.074217, 3.596073, 1.072419], [3.613673, 6.052402, 1.684673], [5.071789, 8.475982, 2.446893], [3.610528, 2.125724, 3.241169], [5.081208, 4.635371, 3.713329], [3.622483, 6.958156, 4.364553], [5.07138, 2.68136, 5.594102], [5.0758, 7.523065, 16.381727], [3.62383, 1.282333, 15.784902], [5.075199, 3.656547, 15.052746], [3.623381, 6.086625, 14.31101], [5.075158, -0.179764, 13.67936], [3.623862, 2.230839, 13.008987], [5.072628, 4.647345, 12.280472], [3.623628, 7.072081, 11.601616], [5.075937, 0.781661, 10.948052], [3.621922, 3.205825, 10.25236], [5.067927, 5.617322, 9.53252], [3.624242, 8.040376, 8.866998], [5.078328, 1.76137, 8.250011], [3.601531, 4.193858, 7.44923], [5.074337, 6.573231, 6.784375], [3.614722, 0.34414, 6.132211], [6.527115, 5.165128, 16.990223], [7.979608, 0.85282, 18.214523], [6.527115, 3.186994, 18.872996], [7.979592, 5.664749, 19.411391], [6.527115, -0.664553, 20.14167], [7.978934, 1.738463, 20.926225], [6.527115, 4.199761, 21.535367], [7.982924, 6.627708, 22.173213], [6.527115, 1.176266, 0.422506], [7.980013, 3.596073, 1.072419], [6.527115, 6.072223, 1.662782], [7.982441, 8.475982, 2.446893], [6.527115, 2.139867, 3.188802], [7.973023, 4.635371, 3.713329], [6.527115, 6.974648, 4.365234], [7.98285, 2.68136, 5.594102], [7.97843, 7.523065, 16.381727], [6.527115, 1.281552, 15.78671], [7.979032, 3.656547, 15.052746], [6.527115, 6.085208, 14.311087], [7.979073, -0.179764, 13.67936], [6.527115, 2.229692, 13.016503], [7.981602, 4.647345, 12.280472], [6.527115, 7.067177, 11.606215], [7.978293, 0.781661, 10.948052], [6.527115, 3.207352, 10.27362], [7.986303, 5.617322, 9.53252], [6.527115, 8.026297, 8.881069], [7.975902, 1.76137, 8.250011], [6.527115, 4.19675, 7.506861], [7.979893, 6.573231, 6.784375], [6.527115, 0.321121, 6.173924]]}, "relaxed_by_dft_angstrom": {"symbols": ["Ag", "Ag", "Ag", "Ag", "Ag", "Ag", "Ag", "Ag", "Ag", "Ag", "Ag", "Ag", "Ag", "Ag", "Ag", "Zn", "Ag", "Ag", "Ag", "Ag", "Ag", "Ag", "Ag", "Ag", "Ag", "Ag", "Ag", "Ag", "Ag", "Ag", "Ag", "Ag", "Ag", "Ag", "Ag", "Ag", "Ag", "Ag", "Ag", "Ag", "Ag", "Ag", "Ag", "Ag", "Ag", "Ag", "Ag", "Ag", "Ag", "Ag", "Ag", "Ag", "Ag", "Ag", "Ag", "Ag", "Ag", "Ag", "Ag", "Ag", "Ag", "Ag", "Ag", "Ag", "Ag", "Ag", "Ag", "Ag", "Ag", "Ag", "Ag", "Ag", "Ag", "Ag", "Ag", "Ag", "Ag", "Ag", "Ag", "Ag", "Ag", "Ag", "Ag", "Ag", "Ag", "Ag", "Ag", "Ag", "Ag", "Ag", "Ag", "Ag", "Ag", "Ag", "Ag", "Ag"], "cell": [[8.707596, 0.0, 0.0], [0.0, 8.707596, 0.0], [0.0, -0.87076, 22.539511]], "positions": [[0.722885, 5.163584, 16.989998], [2.173317, 0.854635, 18.216886], [0.723306, 3.188806, 18.879202], [2.173317, 5.665994, 19.412605], [0.723001, -0.661213, 20.147344], [2.173317, 1.742402, 20.93739], [0.723996, 4.198097, 21.545814], [2.173317, 6.629111, 22.176568], [0.723606, 1.185913, 0.437277], [2.173317, 3.60051, 1.109585], [0.732961, 6.052402, 1.684673], [2.173317, 8.468275, 2.445439], [0.736106, 2.125724, 3.241169], [2.173317, 4.572611, 3.850436], [0.724151, 6.958156, 4.364553], [2.173317, 2.60779, 5.604298], [2.173317, 7.524911, 16.382914], [0.722804, 1.282333, 15.784902], [2.173317, 3.657412, 15.05069], [0.723253, 6.086625, 14.31101], [2.173317, -0.177146, 13.674759], [0.722772, 2.230839, 13.008987], [2.173317, 4.648224, 12.27627], [0.723007, 7.072081, 11.601616], [2.173317, 0.787543, 10.931985], [0.724712, 3.205825, 10.25236], [2.173317, 5.621644, 9.528547], [0.722392, 8.040376, 8.866998], [2.173317, 1.773825, 8.201231], [0.745104, 4.193858, 7.44923], [2.173317, 6.593258, 6.784215], [0.731912, 0.34414, 6.132211], [3.623749, 5.163584, 16.989998], [5.074623, 0.85282, 18.214523], [3.623329, 3.188806, 18.879202], [5.074638, 5.664749, 19.411391], [3.623633, -0.661213, 20.147344], [5.075296, 1.738463, 20.926225], [3.622639, 4.198097, 21.545814], [5.071306, 6.627708, 22.173213], [3.623029, 1.185913, 0.437277], [5.074217, 3.596073, 1.072419], [3.613673, 6.052402, 1.684673], [5.071789, 8.475982, 2.446893], [3.610528, 2.125724, 3.241169], [5.081208, 4.635371, 3.713329], [3.622483, 6.958156, 4.364553], [5.07138, 2.68136, 5.594102], [5.0758, 7.523065, 16.381727], [3.62383, 1.282333, 15.784902], [5.075199, 3.656547, 15.052746], [3.623381, 6.086625, 14.31101], [5.075158, -0.179764, 13.67936], [3.623862, 2.230839, 13.008987], [5.072628, 4.647345, 12.280472], [3.623628, 7.072081, 11.601616], [5.075937, 0.781661, 10.948052], [3.621922, 3.205825, 10.25236], [5.067927, 5.617322, 9.53252], [3.624242, 8.040376, 8.866998], [5.078328, 1.76137, 8.250011], [3.601531, 4.193858, 7.44923], [5.074337, 6.573231, 6.784375], [3.614722, 0.34414, 6.132211], [6.527115, 5.165128, 16.990223], [7.979608, 0.85282, 18.214523], [6.527115, 3.186994, 18.872996], [7.979592, 5.664749, 19.411391], [6.527115, -0.664553, 20.14167], [7.978934, 1.738463, 20.926225], [6.527115, 4.199761, 21.535367], [7.982924, 6.627708, 22.173213], [6.527115, 1.176266, 0.422506], [7.980013, 3.596073, 1.072419], [6.527115, 6.072223, 1.662782], [7.982441, 8.475982, 2.446893], [6.527115, 2.139867, 3.188802], [7.973023, 4.635371, 3.713329], [6.527115, 6.974648, 4.365234], [7.98285, 2.68136, 5.594102], [7.97843, 7.523065, 16.381727], [6.527115, 1.281552, 15.78671], [7.979032, 3.656547, 15.052746], [6.527115, 6.085208, 14.311087], [7.979073, -0.179764, 13.67936], [6.527115, 2.229692, 13.016503], [7.981602, 4.647345, 12.280472], [6.527115, 7.067177, 11.606215], [7.978293, 0.781661, 10.948052], [6.527115, 3.207352, 10.27362], [7.986303, 5.617322, 9.53252], [6.527115, 8.026297, 8.881069], [7.975902, 1.76137, 8.250011], [6.527115, 4.19675, 7.506861], [7.979893, 6.573231, 6.784375], [6.527115, 0.321121, 6.173924]]}}, {"cell": "Σ9(221) tilt boundary with one Zn", "site": "in place of one Ag, 0.1 Å from site 2, with like sites only 2.90 Å apart, 10 neighbours at 2.65–2.89 Å and the next at 3.80", "energy_from_the_grain_eV": -0.014, "k_mesh": [4, 4, 2], "energy_eV": -725695.7300507866, "stress_GPa": [[1.1064, -0.0, -0.0], [-0.0, 0.0404, -0.0866], [-0.0, -0.0866, 0.0119]], "total_site_moment_bohr_magnetons": 0.0, "start_made_by": "relaxation in the learned potential PET-OMat", "start_angstrom": {"symbols": ["Ag", "Ag", "Ag", "Ag", "Ag", "Ag", "Ag", "Ag", "Ag", "Ag", "Ag", "Ag", "Ag", "Ag", "Ag", "Ag", "Ag", "Ag", "Ag", "Ag", "Ag", "Ag", "Ag", "Ag", "Ag", "Ag", "Ag", "Ag", "Ag", "Ag", "Ag", "Ag", "Ag", "Ag", "Ag", "Ag", "Ag", "Ag", "Ag", "Ag", "Ag", "Ag", "Ag", "Ag", "Ag", "Ag", "Ag", "Ag", "Ag", "Ag", "Ag", "Ag", "Ag", "Ag", "Ag", "Ag", "Ag", "Ag", "Ag", "Ag", "Ag", "Ag", "Ag", "Ag", "Ag", "Ag", "Zn", "Ag", "Ag", "Ag", "Ag", "Ag", "Ag", "Ag", "Ag", "Ag", "Ag", "Ag", "Ag", "Ag", "Ag", "Ag", "Ag", "Ag", "Ag", "Ag", "Ag", "Ag", "Ag", "Ag", "Ag", "Ag", "Ag", "Ag", "Ag", "Ag"], "cell": [[8.707596, 0.0, 0.0], [0.0, 8.707596, 0.0], [0.0, -0.87076, 22.539511]], "positions": [[0.729078, 5.146406, 16.970494], [2.173317, 0.915547, 18.194242], [0.703876, 3.22944, 18.884682], [2.173317, 5.704828, 19.38471], [0.712902, -0.624133, 20.085859], [2.173317, 1.768657, 20.908158], [0.728698, 4.241818, 21.531713], [2.173317, 6.677843, 22.132689], [0.720385, 1.213358, 0.396551], [2.173317, 3.63274, 1.053132], [0.724194, 6.105845, 1.652339], [2.173317, 8.507998, 2.424137], [0.721416, 2.172718, 3.167678], [2.173317, 4.654875, 3.713109], [0.721548, 6.995199, 4.353393], [2.173317, 2.66496, 5.584024], [2.173317, 7.51748, 16.423676], [0.718374, 1.239364, 15.771989], [2.173317, 3.618391, 15.052457], [0.719864, 6.071896, 14.334682], [2.173317, -0.213656, 13.690184], [0.720616, 2.190303, 13.014884], [2.173317, 4.619925, 12.305776], [0.722131, 7.038942, 11.623214], [2.173317, 0.747142, 10.953379], [0.721288, 3.178518, 10.287874], [2.173317, 5.593935, 9.555966], [0.721996, 7.999456, 8.886025], [2.173317, 1.74171, 8.260469], [0.721621, 4.171921, 7.518434], [2.173317, 6.541648, 6.77694], [0.721712, 0.308025, 6.194523], [3.617556, 5.146406, 16.970494], [5.10506, 0.965354, 18.190311], [3.642758, 3.22944, 18.884682], [5.081139, 5.677801, 19.387111], [3.633732, -0.624133, 20.085859], [5.082471, 1.776666, 20.905447], [3.617936, 4.241818, 21.531713], [5.075256, 6.669466, 22.134892], [3.626249, 1.213358, 0.396551], [5.076569, 3.636164, 1.049498], [3.62244, 6.105845, 1.652339], [5.075656, 8.506496, 2.421668], [3.625219, 2.172718, 3.167678], [5.076246, 4.654197, 3.708785], [3.625086, 6.995199, 4.353393], [5.076177, 2.666316, 5.584774], [5.094035, 7.491313, 16.483341], [3.62826, 1.239364, 15.771989], [5.070433, 3.615738, 15.051164], [3.62677, 6.071896, 14.334682], [5.076727, -0.227835, 13.705055], [3.626018, 2.190303, 13.014884], [5.077925, 4.622753, 12.30984], [3.624504, 7.038942, 11.623214], [5.076223, 0.743002, 10.958198], [3.625346, 3.178518, 10.287874], [5.076845, 5.595032, 9.559253], [3.624638, 7.999456, 8.886025], [5.075844, 1.740422, 8.261793], [3.625013, 4.171921, 7.518434], [5.076165, 6.542106, 6.778769], [3.624922, 0.308025, 6.194523], [6.527115, 5.01273, 17.043283], [7.94917, 0.965354, 18.190311], [6.527115, 3.215015, 18.99475], [7.973091, 5.677801, 19.387111], [6.527115, -0.641406, 20.086909], [7.971759, 1.776666, 20.905447], [6.527115, 4.238118, 21.52023], [7.978974, 6.669466, 22.134892], [6.527115, 1.211323, 0.396801], [7.977661, 3.636164, 1.049498], [6.527115, 6.106654, 1.651558], [7.978574, 8.506496, 2.421668], [6.527115, 2.170919, 3.168476], [7.977984, 4.654197, 3.708785], [6.527115, 6.99609, 4.353782], [7.978053, 2.666316, 5.584774], [7.960195, 7.491313, 16.483341], [6.527115, 1.233867, 15.750381], [7.983797, 3.615738, 15.051164], [6.527115, 6.051923, 14.381625], [7.977503, -0.227835, 13.705055], [6.527115, 2.189884, 13.012285], [7.976305, 4.622753, 12.30984], [6.527115, 7.034991, 11.639454], [7.978007, 0.743002, 10.958198], [6.527115, 3.177612, 10.288279], [7.977386, 5.595032, 9.559253], [6.527115, 7.998396, 8.890743], [7.978386, 1.740422, 8.261793], [6.527115, 4.17175, 7.52004], [7.978065, 6.542106, 6.778769], [6.527115, 0.308149, 6.196674]]}, "relaxed_by_dft_angstrom": {"symbols": ["Ag", "Ag", "Ag", "Ag", "Ag", "Ag", "Ag", "Ag", "Ag", "Ag", "Ag", "Ag", "Ag", "Ag", "Ag", "Ag", "Ag", "Ag", "Ag", "Ag", "Ag", "Ag", "Ag", "Ag", "Ag", "Ag", "Ag", "Ag", "Ag", "Ag", "Ag", "Ag", "Ag", "Ag", "Ag", "Ag", "Ag", "Ag", "Ag", "Ag", "Ag", "Ag", "Ag", "Ag", "Ag", "Ag", "Ag", "Ag", "Ag", "Ag", "Ag", "Ag", "Ag", "Ag", "Ag", "Ag", "Ag", "Ag", "Ag", "Ag", "Ag", "Ag", "Ag", "Ag", "Ag", "Ag", "Zn", "Ag", "Ag", "Ag", "Ag", "Ag", "Ag", "Ag", "Ag", "Ag", "Ag", "Ag", "Ag", "Ag", "Ag", "Ag", "Ag", "Ag", "Ag", "Ag", "Ag", "Ag", "Ag", "Ag", "Ag", "Ag", "Ag", "Ag", "Ag", "Ag"], "cell": [[8.707596, 0.0, 0.0], [0.0, 8.707596, 0.0], [0.0, -0.87076, 22.539511]], "positions": [[0.729078, 5.146406, 16.970494], [2.173317, 0.915547, 18.194242], [0.703876, 3.22944, 18.884682], [2.173317, 5.704828, 19.38471], [0.712902, -0.624133, 20.085859], [2.173317, 1.768657, 20.908158], [0.728698, 4.241818, 21.531713], [2.173317, 6.677843, 22.132689], [0.720385, 1.213358, 0.396551], [2.173317, 3.63274, 1.053132], [0.724194, 6.105845, 1.652339], [2.173317, 8.507998, 2.424137], [0.721416, 2.172718, 3.167678], [2.173317, 4.654875, 3.713109], [0.721548, 6.995199, 4.353393], [2.173317, 2.66496, 5.584024], [2.173317, 7.51748, 16.423676], [0.718374, 1.239364, 15.771989], [2.173317, 3.618391, 15.052457], [0.719864, 6.071896, 14.334682], [2.173317, -0.213656, 13.690184], [0.720616, 2.190303, 13.014884], [2.173317, 4.619925, 12.305776], [0.722131, 7.038942, 11.623214], [2.173317, 0.747142, 10.953379], [0.721288, 3.178518, 10.287874], [2.173317, 5.593935, 9.555966], [0.721996, 7.999456, 8.886025], [2.173317, 1.74171, 8.260469], [0.721621, 4.171921, 7.518434], [2.173317, 6.541648, 6.77694], [0.721712, 0.308025, 6.194523], [3.617556, 5.146406, 16.970494], [5.10506, 0.965354, 18.190311], [3.642758, 3.22944, 18.884682], [5.081139, 5.677801, 19.387111], [3.633732, -0.624133, 20.085859], [5.082471, 1.776666, 20.905447], [3.617936, 4.241818, 21.531713], [5.075256, 6.669466, 22.134892], [3.626249, 1.213358, 0.396551], [5.076569, 3.636164, 1.049498], [3.62244, 6.105845, 1.652339], [5.075656, 8.506496, 2.421668], [3.625219, 2.172718, 3.167678], [5.076246, 4.654197, 3.708785], [3.625086, 6.995199, 4.353393], [5.076177, 2.666316, 5.584774], [5.094035, 7.491313, 16.483341], [3.62826, 1.239364, 15.771989], [5.070433, 3.615738, 15.051164], [3.62677, 6.071896, 14.334682], [5.076727, -0.227835, 13.705055], [3.626018, 2.190303, 13.014884], [5.077925, 4.622753, 12.30984], [3.624504, 7.038942, 11.623214], [5.076223, 0.743002, 10.958198], [3.625346, 3.178518, 10.287874], [5.076845, 5.595032, 9.559253], [3.624638, 7.999456, 8.886025], [5.075844, 1.740422, 8.261793], [3.625013, 4.171921, 7.518434], [5.076165, 6.542106, 6.778769], [3.624922, 0.308025, 6.194523], [6.527115, 5.01273, 17.043283], [7.94917, 0.965354, 18.190311], [6.527115, 3.215015, 18.99475], [7.973091, 5.677801, 19.387111], [6.527115, -0.641406, 20.086909], [7.971759, 1.776666, 20.905447], [6.527115, 4.238118, 21.52023], [7.978974, 6.669466, 22.134892], [6.527115, 1.211323, 0.396801], [7.977661, 3.636164, 1.049498], [6.527115, 6.106654, 1.651558], [7.978574, 8.506496, 2.421668], [6.527115, 2.170919, 3.168476], [7.977984, 4.654197, 3.708785], [6.527115, 6.99609, 4.353782], [7.978053, 2.666316, 5.584774], [7.960195, 7.491313, 16.483341], [6.527115, 1.233867, 15.750381], [7.983797, 3.615738, 15.051164], [6.527115, 6.051923, 14.381625], [7.977503, -0.227835, 13.705055], [6.527115, 2.189884, 13.012285], [7.976305, 4.622753, 12.30984], [6.527115, 7.034991, 11.639454], [7.978007, 0.743002, 10.958198], [6.527115, 3.177612, 10.288279], [7.977386, 5.595032, 9.559253], [6.527115, 7.998396, 8.890743], [7.978386, 1.740422, 8.261793], [6.527115, 4.17175, 7.52004], [7.978065, 6.542106, 6.778769], [6.527115, 0.308149, 6.196674]]}}, {"cell": "Σ9(221) tilt boundary with one Zn", "site": "in place of one Ag, 0.0 Å from site 7, with like sites only 2.90 Å apart, 11 neighbours at 2.79–2.91 Å and the next at 4.06", "energy_from_the_grain_eV": 0.042, "k_mesh": [4, 4, 2], "energy_eV": -725695.6714804813, "stress_GPa": [[1.168, -0.0, -0.0], [-0.0, -0.0016, 0.0434], [-0.0, 0.0434, 0.1013]], "total_site_moment_bohr_magnetons": 0.0, "start_made_by": "relaxation in the learned potential PET-OMat", "start_angstrom": {"symbols": ["Ag", "Ag", "Ag", "Ag", "Ag", "Ag", "Ag", "Ag", "Ag", "Ag", "Ag", "Ag", "Ag", "Ag", "Ag", "Ag", "Ag", "Ag", "Ag", "Ag", "Ag", "Ag", "Ag", "Ag", "Ag", "Ag", "Ag", "Ag", "Ag", "Zn", "Ag", "Ag", "Ag", "Ag", "Ag", "Ag", "Ag", "Ag", "Ag", "Ag", "Ag", "Ag", "Ag", "Ag", "Ag", "Ag", "Ag", "Ag", "Ag", "Ag", "Ag", "Ag", "Ag", "Ag", "Ag", "Ag", "Ag", "Ag", "Ag", "Ag", "Ag", "Ag", "Ag", "Ag", "Ag", "Ag", "Ag", "Ag", "Ag", "Ag", "Ag", "Ag", "Ag", "Ag", "Ag", "Ag", "Ag", "Ag", "Ag", "Ag", "Ag", "Ag", "Ag", "Ag", "Ag", "Ag", "Ag", "Ag", "Ag", "Ag", "Ag", "Ag", "Ag", "Ag", "Ag", "Ag"], "cell": [[8.707596, 0.0, 0.0], [0.0, 8.707596, 0.0], [0.0, -0.87076, 22.539511]], "positions": [[0.722051, 5.163129, 16.98354], [2.173705, 0.861258, 18.208331], [0.722051, 3.193942, 18.868758], [2.173441, 5.676724, 19.398948], [0.722051, -0.652056, 20.133218], [2.173481, 1.749592, 20.919339], [0.722051, 4.215752, 21.523351], [2.174396, 6.646162, 22.158638], [0.722051, 1.194706, 0.4217], [2.173909, 3.61678, 1.057124], [0.722051, 6.087779, 1.651423], [2.174831, 8.492996, 2.44164], [0.722051, 2.156249, 3.196988], [2.174937, 4.644072, 3.701516], [0.722051, 6.978907, 4.349565], [2.145288, 2.720744, 5.628248], [2.173057, 7.522358, 16.385283], [0.722051, 1.276674, 15.782736], [2.173381, 3.649836, 15.053385], [0.722051, 6.079863, 14.312651], [2.172758, -0.190496, 13.678331], [0.722051, 2.217702, 13.016132], [2.172583, 4.63558, 12.286359], [0.722051, 7.054247, 11.604096], [2.173229, 0.764614, 10.948412], [0.722051, 3.19151, 10.269675], [2.160103, 5.595003, 9.531503], [0.722051, 8.020847, 8.871947], [2.16567, 1.759508, 8.255132], [0.722051, 4.168229, 7.572501], [2.152297, 6.495422, 6.773589], [0.722051, 0.304825, 6.172069], [3.624114, 5.163548, 16.985461], [5.075849, 0.862274, 18.209311], [3.624711, 3.194573, 18.871641], [5.075849, 5.676888, 19.40096], [3.625289, -0.650947, 20.134211], [5.075849, 1.750801, 20.92278], [3.62541, 4.21698, 21.528264], [5.075849, 6.647746, 22.162637], [3.625305, 1.196115, 0.424605], [5.075849, 3.617768, 1.067503], [3.626758, 6.08846, 1.661484], [5.075849, 8.495924, 2.451607], [3.618857, 2.156802, 3.205683], [5.075849, 4.64179, 3.721664], [3.623202, 6.977828, 4.368228], [5.075849, 2.675536, 5.605952], [5.075849, 7.521583, 16.387155], [3.624241, 1.275051, 15.782541], [5.075849, 3.648401, 15.058445], [3.623376, 6.080475, 14.31474], [5.075849, -0.192065, 13.68257], [3.625635, 2.215926, 13.019215], [5.075849, 4.637836, 12.296397], [3.621831, 7.053706, 11.606527], [5.075849, 0.754601, 10.950359], [3.63059, 3.184775, 10.287528], [5.075849, 5.606116, 9.551552], [3.618143, 8.006361, 8.870911], [5.075849, 1.738169, 8.25793], [3.6129, 4.177458, 7.530507], [5.075849, 6.551543, 6.785251], [3.610721, 0.31822, 6.17986], [6.527585, 5.163548, 16.985461], [7.977993, 0.861258, 18.208331], [6.526988, 3.194573, 18.871641], [7.978257, 5.676724, 19.398948], [6.526409, -0.650947, 20.134211], [7.978217, 1.749592, 20.919339], [6.526288, 4.21698, 21.528264], [7.977302, 6.646162, 22.158638], [6.526393, 1.196115, 0.424605], [7.977789, 3.61678, 1.057124], [6.52494, 6.08846, 1.661484], [7.976867, 8.492996, 2.44164], [6.532842, 2.156802, 3.205683], [7.976761, 4.644072, 3.701516], [6.528496, 6.977828, 4.368228], [8.006411, 2.720744, 5.628248], [7.978641, 7.522358, 16.385283], [6.527457, 1.275051, 15.782541], [7.978317, 3.649836, 15.053385], [6.528323, 6.080475, 14.31474], [7.97894, -0.190496, 13.678331], [6.526064, 2.215926, 13.019215], [7.979115, 4.63558, 12.286359], [6.529867, 7.053706, 11.606527], [7.978469, 0.764614, 10.948412], [6.521108, 3.184775, 10.287528], [7.991595, 5.595003, 9.531503], [6.533556, 8.006361, 8.870911], [7.986029, 1.759508, 8.255132], [6.538798, 4.177458, 7.530507], [7.999401, 6.495422, 6.773589], [6.540977, 0.31822, 6.17986]]}, "relaxed_by_dft_angstrom": {"symbols": ["Ag", "Ag", "Ag", "Ag", "Ag", "Ag", "Ag", "Ag", "Ag", "Ag", "Ag", "Ag", "Ag", "Ag", "Ag", "Ag", "Ag", "Ag", "Ag", "Ag", "Ag", "Ag", "Ag", "Ag", "Ag", "Ag", "Ag", "Ag", "Ag", "Zn", "Ag", "Ag", "Ag", "Ag", "Ag", "Ag", "Ag", "Ag", "Ag", "Ag", "Ag", "Ag", "Ag", "Ag", "Ag", "Ag", "Ag", "Ag", "Ag", "Ag", "Ag", "Ag", "Ag", "Ag", "Ag", "Ag", "Ag", "Ag", "Ag", "Ag", "Ag", "Ag", "Ag", "Ag", "Ag", "Ag", "Ag", "Ag", "Ag", "Ag", "Ag", "Ag", "Ag", "Ag", "Ag", "Ag", "Ag", "Ag", "Ag", "Ag", "Ag", "Ag", "Ag", "Ag", "Ag", "Ag", "Ag", "Ag", "Ag", "Ag", "Ag", "Ag", "Ag", "Ag", "Ag", "Ag"], "cell": [[8.707596, 0.0, 0.0], [0.0, 8.707596, 0.0], [0.0, -0.87076, 22.539511]], "positions": [[0.722051, 5.1651, 16.983883], [2.174117, 0.86104, 18.214103], [0.722051, 3.195851, 18.855324], [2.173299, 5.687312, 19.3947], [0.722051, -0.656381, 20.128512], [2.173772, 1.753768, 20.915031], [0.722051, 4.217715, 21.5156], [2.174404, 6.644721, 22.163912], [0.722051, 1.194542, 0.41365], [2.174062, 3.614439, 1.062437], [0.722051, 6.082729, 1.65441], [2.174973, 8.496775, 2.444859], [0.722051, 2.146283, 3.200874], [2.175441, 4.643189, 3.711922], [0.722051, 6.98031, 4.345854], [2.144432, 2.720181, 5.630057], [2.173409, 7.523698, 16.400612], [0.722051, 1.277541, 15.789298], [2.17312, 3.643742, 15.065136], [0.722051, 6.084235, 14.317632], [2.172321, -0.188467, 13.68535], [0.722051, 2.220005, 13.014241], [2.172247, 4.63427, 12.293846], [0.722051, 7.054574, 11.604158], [2.172845, 0.765498, 10.94871], [0.722051, 3.195165, 10.261296], [2.15847, 5.592596, 9.530994], [0.722051, 8.01903, 8.865034], [2.165002, 1.756972, 8.253795], [0.722051, 4.176591, 7.543283], [2.152467, 6.48856, 6.76644], [0.722051, 0.303231, 6.162178], [3.624327, 5.164858, 16.985197], [5.075849, 0.861224, 18.214505], [3.625059, 3.197314, 18.860314], [5.075849, 5.687901, 19.396321], [3.62516, -0.656012, 20.130202], [5.075849, 1.755091, 20.919413], [3.625739, 4.218659, 21.52224], [5.075849, 6.647094, 22.167911], [3.625004, 1.195824, 0.417401], [5.075849, 3.613925, 1.073442], [3.626843, 6.084672, 1.664201], [5.075849, 8.500604, 2.454589], [3.618468, 2.14692, 3.210229], [5.075849, 4.641323, 3.729845], [3.623473, 6.979224, 4.362874], [5.075849, 2.672664, 5.605206], [5.075849, 7.522951, 16.400687], [3.624294, 1.276762, 15.788769], [5.075849, 3.642424, 15.071044], [3.622807, 6.083274, 14.318927], [5.075849, -0.190769, 13.68877], [3.625356, 2.218289, 13.017992], [5.075849, 4.636798, 12.304504], [3.620724, 7.055179, 11.607357], [5.075849, 0.756461, 10.950075], [3.629639, 3.187445, 10.28338], [5.075849, 5.606508, 9.555003], [3.617093, 8.005639, 8.865466], [5.075849, 1.732982, 8.255825], [3.612628, 4.180367, 7.52292], [5.075849, 6.548979, 6.77925], [3.609378, 0.316042, 6.168214], [6.527371, 5.164858, 16.985197], [7.977581, 0.86104, 18.214103], [6.526639, 3.197314, 18.860314], [7.9784, 5.687312, 19.3947], [6.526538, -0.656012, 20.130202], [7.977927, 1.753768, 20.915031], [6.525959, 4.218659, 21.52224], [7.977294, 6.644721, 22.163912], [6.526694, 1.195824, 0.417401], [7.977636, 3.614439, 1.062437], [6.524855, 6.084672, 1.664201], [7.976725, 8.496775, 2.444859], [6.533231, 2.14692, 3.210229], [7.976257, 4.643189, 3.711922], [6.528225, 6.979224, 4.362874], [8.007266, 2.720181, 5.630057], [7.978289, 7.523698, 16.400612], [6.527404, 1.276762, 15.788769], [7.978579, 3.643742, 15.065136], [6.528891, 6.083274, 14.318927], [7.979377, -0.188467, 13.68535], [6.526342, 2.218289, 13.017992], [7.979451, 4.63427, 12.293846], [6.530974, 7.055179, 11.607357], [7.978853, 0.765498, 10.94871], [6.522059, 3.187445, 10.28338], [7.993228, 5.592596, 9.530994], [6.534605, 8.005639, 8.865466], [7.986696, 1.756972, 8.253795], [6.53907, 4.180367, 7.52292], [7.999231, 6.48856, 6.76644], [6.54232, 0.316042, 6.168214]]}}, {"cell": "Σ9(221) tilt boundary with one Zn", "site": "interstitial, with like sites only 2.89 Å apart, 8 neighbours at 2.45–2.66 Å and the next at 3.58", "energy_from_the_grain_eV": 0.149, "k_mesh": [4, 4, 2], "energy_eV": -733299.4583549029, "stress_GPa": [[0.4275, -0.0, -0.0], [-0.0, -0.947, 0.0445], [-0.0, 0.0445, -1.1818]], "total_site_moment_bohr_magnetons": 0.0, "start_made_by": "relaxation in the learned potential PET-OMat", "start_angstrom": {"symbols": ["Ag", "Ag", "Ag", "Ag", "Ag", "Ag", "Ag", "Ag", "Ag", "Ag", "Ag", "Ag", "Ag", "Ag", "Ag", "Ag", "Ag", "Ag", "Ag", "Ag", "Ag", "Ag", "Ag", "Ag", "Ag", "Ag", "Ag", "Ag", "Ag", "Ag", "Ag", "Ag", "Ag", "Ag", "Ag", "Ag", "Ag", "Ag", "Ag", "Ag", "Ag", "Ag", "Ag", "Ag", "Ag", "Ag", "Ag", "Ag", "Ag", "Ag", "Ag", "Ag", "Ag", "Ag", "Ag", "Ag", "Ag", "Ag", "Ag", "Ag", "Ag", "Ag", "Ag", "Ag", "Ag", "Ag", "Ag", "Ag", "Ag", "Ag", "Ag", "Ag", "Ag", "Ag", "Ag", "Ag", "Ag", "Ag", "Ag", "Ag", "Ag", "Ag", "Ag", "Ag", "Ag", "Ag", "Ag", "Ag", "Ag", "Ag", "Ag", "Ag", "Ag", "Ag", "Ag", "Ag", "Zn"], "cell": [[8.707596, 0.0, 0.0], [0.0, 8.707596, 0.0], [0.0, -0.87076, 22.539511]], "positions": [[0.744292, 5.16114, 16.986681], [2.158216, 0.873735, 18.216079], [0.792059, 3.227956, 19.053327], [2.184736, 5.707413, 19.417858], [0.738444, -0.661903, 20.199443], [2.185976, 1.731825, 20.974652], [0.721524, 4.240017, 21.614635], [2.184015, 6.645401, 22.195112], [0.725024, 1.189074, 0.464036], [2.176591, 3.617543, 1.089387], [0.722538, 6.094058, 1.704015], [2.175678, 8.487363, 2.475619], [0.724449, 2.156496, 3.20063], [2.173138, 4.637728, 3.735093], [0.725981, 6.970485, 4.378906], [2.178431, 2.661458, 5.595568], [2.180233, 7.51132, 16.4053], [0.737942, 1.209943, 15.700594], [2.160879, 3.631709, 15.041859], [0.743598, 6.124237, 14.28219], [2.188902, -0.196939, 13.662676], [0.741386, 2.195034, 12.929134], [2.166007, 4.632849, 12.285993], [0.733007, 7.074118, 11.572717], [2.186488, 0.757391, 10.924893], [0.728666, 3.191008, 10.231807], [2.172447, 5.602796, 9.542778], [0.727276, 8.017652, 8.855136], [2.179133, 1.743092, 8.245375], [0.724488, 4.181353, 7.490127], [2.174843, 6.546304, 6.786176], [0.724005, 0.311681, 6.171152], [3.624113, 5.141526, 16.993085], [5.09001, 0.873735, 18.216079], [3.624113, 3.192475, 18.901438], [5.063489, 5.707413, 19.417858], [3.624113, -0.635748, 20.146596], [5.06225, 1.731825, 20.974652], [3.624113, 4.215975, 21.542255], [5.064211, 6.645401, 22.195112], [3.624113, 1.183101, 0.458193], [5.071635, 3.617543, 1.089387], [3.624113, 6.078636, 1.681675], [5.072548, 8.487363, 2.475619], [3.624113, 2.15491, 3.196054], [5.075088, 4.637728, 3.735093], [3.624113, 6.964208, 4.375361], [5.069795, 2.661458, 5.595568], [5.067993, 7.51132, 16.4053], [3.624113, 1.263197, 15.784567], [5.087347, 3.631709, 15.041859], [3.624113, 6.05888, 14.325891], [5.059324, -0.196939, 13.662676], [3.624113, 2.216245, 13.013376], [5.082219, 4.632849, 12.285993], [3.624113, 7.040337, 11.612136], [5.061738, 0.757391, 10.924893], [3.624113, 3.191444, 10.278924], [5.075779, 5.602796, 9.542778], [3.624113, 8.001963, 8.873419], [5.069093, 1.743092, 8.245375], [3.624113, 4.178147, 7.515721], [5.073383, 6.546304, 6.786176], [3.624113, 0.302101, 6.178461], [6.503933, 5.16114, 16.986681], [7.977911, 0.726442, 18.289858], [6.456166, 3.227956, 19.053327], [7.977911, 5.705701, 19.422446], [6.509782, -0.661903, 20.199443], [7.977911, 1.738175, 20.983797], [6.526702, 4.240017, 21.614635], [7.977911, 6.653538, 22.208709], [6.523202, 1.189074, 0.464036], [7.977911, 3.616153, 1.104277], [6.525688, 6.094058, 1.704015], [7.977911, 8.495442, 2.483361], [6.523777, 2.156496, 3.20063], [7.977911, 4.64396, 3.742072], [6.522245, 6.970485, 4.378906], [7.977911, 2.661115, 5.58902], [7.977911, 7.497439, 16.346863], [6.510284, 1.209943, 15.700594], [7.977911, 3.764604, 14.708884], [6.504627, 6.124237, 14.28219], [7.977911, -0.191895, 13.615569], [6.506839, 2.195034, 12.929134], [7.977911, 4.692808, 12.149096], [6.515219, 7.074118, 11.572717], [7.977911, 0.764318, 10.897959], [6.51956, 3.191008, 10.231807], [7.977911, 5.624274, 9.489041], [6.52095, 8.017652, 8.855136], [7.977911, 1.74735, 8.231689], [6.523738, 4.181353, 7.490127], [7.977911, 6.552615, 6.770033], [6.52422, 0.311681, 6.171152], [7.977911, 2.948926, 17.027999]]}, "relaxed_by_dft_angstrom": {"symbols": ["Ag", "Ag", "Ag", "Ag", "Ag", "Ag", "Ag", "Ag", "Ag", "Ag", "Ag", "Ag", "Ag", "Ag", "Ag", "Ag", "Ag", "Ag", "Ag", "Ag", "Ag", "Ag", "Ag", "Ag", "Ag", "Ag", "Ag", "Ag", "Ag", "Ag", "Ag", "Ag", "Ag", "Ag", "Ag", "Ag", "Ag", "Ag", "Ag", "Ag", "Ag", "Ag", "Ag", "Ag", "Ag", "Ag", "Ag", "Ag", "Ag", "Ag", "Ag", "Ag", "Ag", "Ag", "Ag", "Ag", "Ag", "Ag", "Ag", "Ag", "Ag", "Ag", "Ag", "Ag", "Ag", "Ag", "Ag", "Ag", "Ag", "Ag", "Ag", "Ag", "Ag", "Ag", "Ag", "Ag", "Ag", "Ag", "Ag", "Ag", "Ag", "Ag", "Ag", "Ag", "Ag", "Ag", "Ag", "Ag", "Ag", "Ag", "Ag", "Ag", "Ag", "Ag", "Ag", "Ag", "Zn"], "cell": [[8.707596, 0.0, 0.0], [0.0, 8.707596, 0.0], [0.0, -0.87076, 22.539511]], "positions": [[0.745898, 5.155025, 16.985461], [2.159542, 0.872224, 18.220567], [0.794824, 3.230451, 19.048611], [2.184374, 5.717339, 19.410027], [0.738057, -0.6645, 20.196393], [2.185468, 1.733832, 20.975154], [0.722093, 4.241596, 21.611515], [2.183014, 6.644279, 22.201276], [0.724104, 1.188182, 0.460132], [2.17746, 3.618319, 1.09727], [0.722353, 6.089827, 1.70885], [2.175231, 8.491755, 2.482965], [0.724428, 2.148763, 3.203131], [2.174913, 4.634492, 3.749619], [0.726486, 6.966856, 4.37688], [2.178347, 2.654611, 5.595272], [2.180706, 7.511774, 16.416669], [0.739386, 1.2124, 15.70756], [2.163255, 3.628731, 15.044352], [0.744305, 6.128611, 14.286833], [2.188669, -0.194749, 13.665795], [0.740047, 2.200263, 12.931372], [2.166223, 4.634141, 12.28643], [0.730808, 7.075054, 11.572769], [2.18555, 0.760256, 10.924403], [0.727301, 3.194159, 10.224145], [2.172315, 5.603754, 9.539615], [0.726531, 8.017918, 8.849002], [2.178691, 1.739011, 8.240099], [0.725086, 4.185543, 7.475606], [2.174992, 6.543669, 6.780375], [0.723557, 0.30865, 6.156562], [3.624113, 5.138233, 16.988457], [5.088684, 0.872224, 18.220567], [3.624113, 3.194435, 18.897174], [5.063852, 5.717339, 19.410027], [3.624113, -0.640394, 20.146225], [5.062758, 1.733832, 20.975154], [3.624113, 4.218808, 21.537852], [5.065212, 6.644279, 22.201276], [3.624113, 1.18331, 0.455862], [5.070766, 3.618319, 1.09727], [3.624113, 6.0755, 1.685482], [5.072995, 8.491755, 2.482965], [3.624113, 2.143611, 3.201333], [5.073313, 4.634492, 3.749619], [3.624113, 6.962859, 4.370854], [5.069879, 2.654611, 5.595272], [5.067519, 7.511774, 16.416669], [3.624113, 1.265497, 15.788116], [5.084971, 3.628731, 15.044352], [3.624113, 6.06371, 14.324015], [5.059556, -0.194749, 13.665795], [3.624113, 2.220516, 13.007616], [5.082003, 4.634141, 12.28643], [3.624113, 7.044238, 11.610007], [5.062676, 0.760256, 10.924403], [3.624113, 3.194478, 10.268105], [5.075911, 5.603754, 9.539615], [3.624113, 8.002252, 8.867398], [5.069535, 1.739011, 8.240099], [3.624113, 4.181556, 7.502686], [5.073234, 6.543669, 6.780375], [3.624113, 0.298664, 6.164574], [6.502328, 5.155025, 16.985461], [7.977911, 0.726486, 18.294858], [6.453402, 3.230451, 19.048611], [7.977911, 5.717314, 19.411822], [6.510169, -0.6645, 20.196393], [7.977911, 1.742742, 20.981339], [6.526133, 4.241596, 21.611515], [7.977911, 6.651296, 22.21411], [6.524122, 1.188182, 0.460132], [7.977911, 3.615957, 1.110113], [6.525873, 6.089827, 1.70885], [7.977911, 8.499602, 2.493372], [6.523798, 2.148763, 3.203131], [7.977911, 4.641339, 3.755465], [6.521739, 6.966856, 4.37688], [7.977911, 2.657333, 5.588643], [7.977911, 7.494498, 16.364124], [6.50884, 1.2124, 15.70756], [7.977911, 3.768062, 14.723517], [6.503921, 6.128611, 14.286833], [7.977911, -0.188999, 13.624438], [6.508179, 2.200263, 12.931372], [7.977911, 4.691032, 12.155815], [6.517417, 7.075054, 11.572769], [7.977911, 0.767356, 10.898773], [6.520925, 3.194159, 10.224145], [7.977911, 5.621999, 9.488598], [6.521695, 8.017918, 8.849002], [7.977911, 1.743454, 8.225378], [6.52314, 4.185543, 7.475606], [7.977911, 6.548911, 6.764637], [6.524669, 0.30865, 6.156562], [7.977911, 2.94491, 17.035537]]}}, {"cell": "clean Σ5(100) twist boundary", "dft_version": "0.2.0", "k_mesh": [4, 4, 2], "energy_eV": -760389.0121489483, "stress_GPa": [[1.06, -0.0286, 0.0035], [-0.0286, 1.1029, 0.0017], [0.0035, 0.0017, 0.3469]], "total_site_moment_bohr_magnetons": 0.0, "start_made_by": "relaxation in the learned potential PET-OMat", "start_angstrom": {"symbols": ["Ag", "Ag", "Ag", "Ag", "Ag", "Ag", "Ag", "Ag", "Ag", "Ag", "Ag", "Ag", "Ag", "Ag", "Ag", "Ag", "Ag", "Ag", "Ag", "Ag", "Ag", "Ag", "Ag", "Ag", "Ag", "Ag", "Ag", "Ag", "Ag", "Ag", "Ag", "Ag", "Ag", "Ag", "Ag", "Ag", "Ag", "Ag", "Ag", "Ag", "Ag", "Ag", "Ag", "Ag", "Ag", "Ag", "Ag", "Ag", "Ag", "Ag", "Ag", "Ag", "Ag", "Ag", "Ag", "Ag", "Ag", "Ag", "Ag", "Ag", "Ag", "Ag", "Ag", "Ag", "Ag", "Ag", "Ag", "Ag", "Ag", "Ag", "Ag", "Ag", "Ag", "Ag", "Ag", "Ag", "Ag", "Ag", "Ag", "Ag", "Ag", "Ag", "Ag", "Ag", "Ag", "Ag", "Ag", "Ag", "Ag", "Ag", "Ag", "Ag", "Ag", "Ag", "Ag", "Ag", "Ag", "Ag", "Ag", "Ag"], "cell": [[8.707596, -2.902532, 0.0], [2.902532, 8.707596, 0.0], [2.322026, 1.161013, 21.199068]], "positions": [[11.021211, 4.079211, 16.88076], [5.206446, 4.1582, 17.155065], [5.296016, 6.994522, 17.153913], [2.237293, 1.16633, 17.154943], [11.03289, 1.100667, 17.155405], [12.455213, 5.500447, 19.139728], [6.668747, 5.534104, 19.210138], [9.589259, 2.657854, 19.149111], [3.795747, 2.606174, 19.139265], [3.732892, 5.552141, 19.139755], [-0.008127, 0.016319, 0.010571], [8.709951, 0.014754, 0.010355], [8.705249, 2.922838, 0.026208], [5.210651, 4.075877, 21.194002], [2.883923, 5.822948, 0.010787], [1.460686, 1.498269, 2.080482], [10.183007, 1.446574, 2.080454], [10.120153, 4.392542, 2.080945], [4.32664, 4.340861, 2.071099], [7.247153, 1.464612, 2.010072], [2.894688, 2.919504, 4.33945], [2.883009, 5.898048, 4.064805], [11.678606, 5.832385, 4.065267], [8.619883, 0.004194, 4.066297], [8.709453, 2.840515, 4.065145], [4.288993, 7.327638, 14.664679], [9.570921, -0.274099, 14.938984], [9.044216, 3.734495, 14.664339], [11.366513, 2.102775, 14.664801], [4.868726, 3.152712, 14.665831], [9.279566, 1.719918, 12.680479], [2.859581, 2.92118, 12.670633], [11.018485, 4.080808, 12.609606], [4.670999, 5.236505, 12.680016], [12.765568, 6.440314, 12.679989], [11.311748, 2.048092, 10.610105], [4.931215, 3.218429, 10.609889], [4.352328, 7.274881, 10.625742], [9.563571, -0.276166, 10.594468], [8.984685, 3.780286, 10.610321], [4.636334, 5.278797, 8.539731], [1.150331, 0.558401, 8.540221], [9.2449, 1.762211, 8.540194], [2.897414, 2.917907, 8.610604], [11.056318, 4.077535, 8.549577], [9.626907, -0.328923, 6.555531], [9.047174, 3.846004, 6.554378], [2.549387, 4.89594, 6.555409], [4.871683, 3.26422, 6.555871], [4.344979, 7.272814, 6.281226], [5.216147, 1.176679, 16.88076], [11.01151, 7.060732, 17.155065], [8.198548, 1.189458, 17.153913], [8.042357, 4.068862, 17.154943], [8.130358, 6.905731, 17.155405], [6.650149, 2.597915, 19.139728], [9.571279, -0.27096, 19.210138], [6.686728, 8.462918, 19.149111], [9.600811, 5.508705, 19.139265], [6.635424, -0.252923, 19.139755], [5.796937, 2.918851, 0.010571], [5.807419, 5.819818, 0.010355], [2.900185, 0.020306, 0.026208], [11.015715, 6.978409, 21.194002], [5.786455, 0.017884, 0.010787], [7.26575, 4.400801, 2.080482], [7.280476, 7.251638, 2.080454], [4.315089, 1.49001, 2.080945], [7.229172, -1.464203, 2.071099], [4.344621, 7.269675, 2.010072], [8.699752, 5.822036, 4.33945], [5.785541, 0.092984, 4.064805], [5.873543, 2.929853, 4.065267], [5.717351, 5.809258, 4.066297], [2.904389, -0.062016, 4.065145], [7.191525, 1.522574, 14.664679], [6.668389, 5.530965, 14.938984], [3.239152, 0.831964, 14.664339], [8.463981, 7.907839, 14.664801], [10.673789, 6.055243, 14.665831], [6.377034, 7.524982, 12.680479], [8.664645, 5.823712, 12.670633], [5.213421, 1.178276, 12.609606], [7.573531, -0.568559, 12.680016], [6.960504, 3.537782, 12.679989], [5.506684, -0.85444, 10.610105], [10.736278, 6.120961, 10.609889], [7.25486, 1.469817, 10.625742], [6.661039, 5.528898, 10.594468], [3.179621, 0.877754, 10.610321], [7.538866, -0.526266, 8.539731], [6.955395, 3.460933, 8.540221], [6.342368, 7.567275, 8.540194], [8.702478, 5.820439, 8.610604], [5.251254, 1.175003, 8.549577], [6.724375, 5.476141, 6.555531], [3.24211, 0.943472, 6.554378], [5.451919, -0.909124, 6.555409], [10.676747, 6.166752, 6.555871], [7.247511, 1.46775, 6.281226]]}, "relaxed_by_dft_angstrom": {"symbols": ["Ag", "Ag", "Ag", "Ag", "Ag", "Ag", "Ag", "Ag", "Ag", "Ag", "Ag", "Ag", "Ag", "Ag", "Ag", "Ag", "Ag", "Ag", "Ag", "Ag", "Ag", "Ag", "Ag", "Ag", "Ag", "Ag", "Ag", "Ag", "Ag", "Ag", "Ag", "Ag", "Ag", "Ag", "Ag", "Ag", "Ag", "Ag", "Ag", "Ag", "Ag", "Ag", "Ag", "Ag", "Ag", "Ag", "Ag", "Ag", "Ag", "Ag", "Ag", "Ag", "Ag", "Ag", "Ag", "Ag", "Ag", "Ag", "Ag", "Ag", "Ag", "Ag", "Ag", "Ag", "Ag", "Ag", "Ag", "Ag", "Ag", "Ag", "Ag", "Ag", "Ag", "Ag", "Ag", "Ag", "Ag", "Ag", "Ag", "Ag", "Ag", "Ag", "Ag", "Ag", "Ag", "Ag", "Ag", "Ag", "Ag", "Ag", "Ag", "Ag", "Ag", "Ag", "Ag", "Ag", "Ag", "Ag", "Ag", "Ag"], "cell": [[8.707596, -2.902532, 0.0], [2.902532, 8.707596, 0.0], [2.322026, 1.161013, 21.199068]], "positions": [[11.021211, 4.079211, 16.88076], [5.206446, 4.1582, 17.155065], [5.296016, 6.994522, 17.153913], [2.237293, 1.16633, 17.154943], [11.03289, 1.100667, 17.155405], [12.455213, 5.500447, 19.139728], [6.668747, 5.534104, 19.210138], [9.58926, 2.657854, 19.149111], [3.795747, 2.606173, 19.139265], [3.732892, 5.552141, 19.139755], [-0.008127, 0.016319, 0.010571], [8.709951, 0.014754, 0.010355], [8.705249, 2.922838, 0.026208], [5.210651, 4.075877, 21.194002], [2.883923, 5.822948, 0.010787], [1.460686, 1.498269, 2.080482], [10.183007, 1.446574, 2.080455], [10.120153, 4.392542, 2.080945], [4.32664, 4.340861, 2.071099], [7.247153, 1.464611, 2.010072], [2.894688, 2.919504, 4.33945], [2.883009, 5.898048, 4.064805], [11.678607, 5.832385, 4.065267], [8.619883, 0.004194, 4.066297], [8.709453, 2.840515, 4.065145], [4.288993, 7.327638, 14.664679], [9.570921, -0.274099, 14.938984], [9.044217, 3.734495, 14.664339], [11.366513, 2.102775, 14.664801], [4.868726, 3.152711, 14.665831], [9.279566, 1.719918, 12.680479], [2.859581, 2.92118, 12.670633], [11.018485, 4.080808, 12.609606], [4.670999, 5.236505, 12.680016], [12.765568, 6.440314, 12.679989], [11.311748, 2.048092, 10.610105], [4.931215, 3.218429, 10.609889], [4.352328, 7.274881, 10.625742], [9.563571, -0.276166, 10.594468], [8.984685, 3.780286, 10.610321], [4.636334, 5.278797, 8.539731], [1.150331, 0.558401, 8.540221], [9.2449, 1.762211, 8.540194], [2.897414, 2.917907, 8.610604], [11.056318, 4.077535, 8.549577], [9.626907, -0.328923, 6.555531], [9.047174, 3.846004, 6.554379], [2.549387, 4.89594, 6.555409], [4.871683, 3.26422, 6.555871], [4.344979, 7.272814, 6.281226], [5.216147, 1.176679, 16.88076], [11.01151, 7.060732, 17.155065], [8.198548, 1.189458, 17.153913], [8.042357, 4.068862, 17.154943], [8.130358, 6.905731, 17.155405], [6.650149, 2.597915, 19.139728], [9.571279, -0.27096, 19.210138], [6.686728, 8.462918, 19.149111], [9.600811, 5.508705, 19.139265], [6.635424, -0.252923, 19.139755], [5.796937, 2.918851, 0.010571], [5.807419, 5.819818, 0.010355], [2.900185, 0.020306, 0.026208], [11.015715, 6.978409, 21.194002], [5.786455, 0.017884, 0.010787], [7.26575, 4.400801, 2.080482], [7.280475, 7.251638, 2.080455], [4.315089, 1.49001, 2.080945], [7.229172, -1.464203, 2.071099], [4.344621, 7.269675, 2.010072], [8.699752, 5.822036, 4.33945], [5.785541, 0.092984, 4.064805], [5.873543, 2.929853, 4.065267], [5.717351, 5.809258, 4.066297], [2.904389, -0.062017, 4.065145], [7.191525, 1.522574, 14.664679], [6.668389, 5.530965, 14.938984], [3.239153, 0.831963, 14.664339], [8.463981, 7.907839, 14.664801], [10.67379, 6.055243, 14.665831], [6.377034, 7.524982, 12.680479], [8.664645, 5.823712, 12.670633], [5.213421, 1.178276, 12.609606], [7.573531, -0.568559, 12.680016], [6.960504, 3.537782, 12.679989], [5.506684, -0.85444, 10.610105], [10.736279, 6.120961, 10.609889], [7.25486, 1.469817, 10.625742], [6.661039, 5.528898, 10.594468], [3.179621, 0.877754, 10.610321], [7.538866, -0.526267, 8.539731], [6.955395, 3.460933, 8.540221], [6.342368, 7.567275, 8.540194], [8.702478, 5.820439, 8.610604], [5.251254, 1.175003, 8.549577], [6.724375, 5.476141, 6.555531], [3.24211, 0.943472, 6.554379], [5.451919, -0.909124, 6.555409], [10.676747, 6.166752, 6.555871], [7.247511, 1.46775, 6.281226]]}}, {"cell": "Σ5(100) twist boundary with one Zn", "site": "in place of one Ag, 0.2 Å from site 1, with like sites only 2.71 Å apart, 10 neighbours at 2.60–3.20 Å and the next at 3.85", "energy_from_the_grain_eV": -0.11, "k_mesh": [4, 4, 2], "energy_eV": -756110.8721241701, "stress_GPa": [[1.2941, -0.0544, -0.1794], [-0.0544, 1.3316, 0.0083], [-0.1794, 0.0083, 0.5492]], "total_site_moment_bohr_magnetons": 0.0, "start_made_by": "relaxation in the learned potential PET-OMat", "start_angstrom": {"symbols": ["Ag", "Ag", "Ag", "Zn", "Ag", "Ag", "Ag", "Ag", "Ag", "Ag", "Ag", "Ag", "Ag", "Ag", "Ag", "Ag", "Ag", "Ag", "Ag", "Ag", "Ag", "Ag", "Ag", "Ag", "Ag", "Ag", "Ag", "Ag", "Ag", "Ag", "Ag", "Ag", "Ag", "Ag", "Ag", "Ag", "Ag", "Ag", "Ag", "Ag", "Ag", "Ag", "Ag", "Ag", "Ag", "Ag", "Ag", "Ag", "Ag", "Ag", "Ag", "Ag", "Ag", "Ag", "Ag", "Ag", "Ag", "Ag", "Ag", "Ag", "Ag", "Ag", "Ag", "Ag", "Ag", "Ag", "Ag", "Ag", "Ag", "Ag", "Ag", "Ag", "Ag", "Ag", "Ag", "Ag", "Ag", "Ag", "Ag", "Ag", "Ag", "Ag", "Ag", "Ag", "Ag", "Ag", "Ag", "Ag", "Ag", "Ag", "Ag", "Ag", "Ag", "Ag", "Ag", "Ag", "Ag", "Ag", "Ag", "Ag"], "cell": [[8.707596, -2.902532, 0.0], [2.902532, 8.707596, 0.0], [2.322026, 1.161013, 21.199068]], "positions": [[11.06096, 4.040668, 16.887095], [5.315325, 4.200771, 17.153735], [5.440644, 7.109275, 17.080706], [2.363626, 1.19011, 17.305355], [11.148384, 1.007791, 17.105236], [12.586322, 5.49821, 19.126429], [6.758665, 5.573051, 19.189934], [9.69015, 2.639238, 19.13318], [3.893839, 2.625072, 19.14603], [3.827505, 5.568974, 19.101434], [0.089155, 0.023464, 0.015492], [8.805982, 0.026656, 0.007724], [8.804237, 2.924722, 0.015947], [5.30647, 4.090574, 21.184552], [2.979759, 5.830226, 0.006968], [1.55173, 1.500102, 2.080319], [10.270272, 1.457101, 2.070687], [10.206998, 4.399491, 2.088816], [4.418117, 4.343013, 2.062679], [7.325961, 1.483792, 2.007342], [2.934647, 2.916667, 4.334558], [2.976129, 5.892278, 4.058788], [11.753237, 5.851461, 4.09209], [8.699383, 0.022432, 4.04283], [8.801284, 2.839607, 4.078771], [4.177144, 7.306144, 14.675422], [9.508506, -0.277054, 14.925844], [8.945605, 3.721494, 14.649635], [11.2413, 2.106672, 14.640516], [4.741965, 3.154804, 14.715593], [9.175414, 1.714211, 12.670899], [2.766224, 2.905366, 12.689635], [10.920209, 4.09825, 12.615509], [4.580555, 5.232394, 12.694454], [12.662413, 6.441453, 12.71531], [11.223971, 2.049257, 10.626129], [4.837396, 3.216305, 10.62255], [4.259674, 7.277387, 10.638206], [9.471019, -0.279504, 10.606708], [8.890182, 3.783702, 10.618251], [4.546061, 5.27664, 8.541907], [1.061263, 0.557334, 8.555152], [9.165266, 1.760919, 8.556322], [2.816804, 2.929391, 8.616435], [10.97312, 4.075782, 8.555216], [9.548817, -0.331641, 6.574589], [8.951296, 3.853278, 6.581028], [2.454464, 4.902595, 6.53256], [4.804166, 3.25819, 6.5509], [4.307955, 7.266772, 6.290811], [5.227022, 1.181447, 16.902283], [11.214846, 7.030644, 17.159687], [8.278566, 1.203474, 17.122064], [8.130695, 4.081254, 17.185562], [8.306209, 6.885813, 17.131615], [6.739327, 2.598375, 19.133269], [9.676737, -0.263447, 19.20023], [6.805378, 8.471815, 19.144876], [9.719794, 5.507182, 19.143433], [6.752985, -0.254626, 19.118757], [5.886323, 2.925085, -0.011468], [5.90679, 5.825761, 0.00505], [3.000619, 0.026871, 0.022053], [11.116621, 6.981228, 21.188366], [5.882716, 0.02401, 0.004875], [7.352334, 4.396413, 2.075738], [7.369226, 7.259089, 2.069424], [4.403867, 1.49992, 2.083634], [7.318942, -1.460532, 2.065589], [4.428319, 7.283995, 2.010641], [8.739055, 5.81912, 4.332989], [5.878397, 0.089746, 4.058517], [5.945388, 2.948198, 4.091939], [5.79799, 5.824853, 4.045025], [2.999441, -0.064307, 4.075551], [7.097788, 1.516513, 14.687528], [6.625893, 5.528391, 14.927084], [3.087072, 0.823539, 14.818083], [8.320742, 7.933534, 14.652332], [10.525699, 6.06384, 14.71885], [6.260564, 7.551948, 12.702962], [8.561825, 5.83009, 12.673077], [5.091357, 1.192697, 12.648029], [7.469378, -0.570331, 12.701205], [6.853293, 3.529399, 12.694957], [5.408567, -0.843975, 10.630502], [10.642991, 6.128232, 10.620714], [7.153507, 1.464685, 10.639523], [6.565927, 5.534884, 10.607743], [3.084064, 0.882236, 10.62025], [7.446491, -0.527791, 8.541262], [6.866354, 3.459398, 8.559766], [6.262583, 7.568262, 8.552276], [8.620842, 5.835142, 8.620161], [5.167058, 1.172637, 8.550226], [6.648768, 5.471474, 6.576106], [3.144881, 0.951505, 6.57608], [5.356094, -0.903974, 6.530544], [10.608345, 6.160182, 6.550664], [7.210857, 1.463229, 6.291587]]}, "relaxed_by_dft_angstrom": {"symbols": ["Ag", "Ag", "Ag", "Zn", "Ag", "Ag", "Ag", "Ag", "Ag", "Ag", "Ag", "Ag", "Ag", "Ag", "Ag", "Ag", "Ag", "Ag", "Ag", "Ag", "Ag", "Ag", "Ag", "Ag", "Ag", "Ag", "Ag", "Ag", "Ag", "Ag", "Ag", "Ag", "Ag", "Ag", "Ag", "Ag", "Ag", "Ag", "Ag", "Ag", "Ag", "Ag", "Ag", "Ag", "Ag", "Ag", "Ag", "Ag", "Ag", "Ag", "Ag", "Ag", "Ag", "Ag", "Ag", "Ag", "Ag", "Ag", "Ag", "Ag", "Ag", "Ag", "Ag", "Ag", "Ag", "Ag", "Ag", "Ag", "Ag", "Ag", "Ag", "Ag", "Ag", "Ag", "Ag", "Ag", "Ag", "Ag", "Ag", "Ag", "Ag", "Ag", "Ag", "Ag", "Ag", "Ag", "Ag", "Ag", "Ag", "Ag", "Ag", "Ag", "Ag", "Ag", "Ag", "Ag", "Ag", "Ag", "Ag", "Ag"], "cell": [[8.707596, -2.902532, 0.0], [2.902532, 8.707596, 0.0], [2.322026, 1.161013, 21.199068]], "positions": [[11.059138, 4.039185, 16.883596], [5.308308, 4.203001, 17.149594], [5.433304, 7.116019, 17.081541], [2.366859, 1.186426, 17.307784], [11.141788, 1.002912, 17.103997], [12.586467, 5.503204, 19.124632], [6.757347, 5.573666, 19.190131], [9.688, 2.637385, 19.131919], [3.890374, 2.62517, 19.142051], [3.826438, 5.569059, 19.097765], [0.090746, 0.023449, 0.016961], [8.807606, 0.024354, 0.005951], [8.805685, 2.92431, 0.011569], [5.304497, 4.091449, 21.184796], [2.977248, 5.833525, 0.005436], [1.555635, 1.496638, 2.079916], [10.269415, 1.456477, 2.073515], [10.209027, 4.399116, 2.091699], [4.418594, 4.343139, 2.060061], [7.327942, 1.483513, 2.005509], [2.934309, 2.913752, 4.342254], [2.97904, 5.886117, 4.060829], [11.753669, 5.85042, 4.092856], [8.703971, 0.020557, 4.044478], [8.803514, 2.842934, 4.081119], [4.179586, 7.301512, 14.676776], [9.504086, -0.272328, 14.926661], [8.943281, 3.727603, 14.648427], [11.240022, 2.105564, 14.645159], [4.742579, 3.156359, 14.714497], [9.178357, 1.716372, 12.671954], [2.766227, 2.903351, 12.689178], [10.921633, 4.100152, 12.614107], [4.576997, 5.234166, 12.694742], [12.662924, 6.439481, 12.718553], [11.223438, 2.048803, 10.625718], [4.835708, 3.219278, 10.622007], [4.26068, 7.27808, 10.636148], [9.469906, -0.281784, 10.609095], [8.88985, 3.782114, 10.619856], [4.544897, 5.275837, 8.539924], [1.062362, 0.557686, 8.554004], [9.164293, 1.758364, 8.558279], [2.814791, 2.927991, 8.618855], [10.970226, 4.076295, 8.559366], [9.54619, -0.33116, 6.57289], [8.950432, 3.849849, 6.580742], [2.455522, 4.904745, 6.534428], [4.808708, 3.255668, 6.549427], [4.31011, 7.265547, 6.28538], [5.220867, 1.185104, 16.897557], [11.221878, 7.03193, 17.156918], [8.270164, 1.203949, 17.12327], [8.129085, 4.081551, 17.180831], [8.305469, 6.892335, 17.130032], [6.735221, 2.602868, 19.130724], [9.678435, -0.267504, 19.201786], [6.803778, 8.474899, 19.144358], [9.720633, 5.506854, 19.137343], [6.754484, -0.25503, 19.115412], [5.887151, 2.924974, -0.012067], [5.908947, 5.825107, 0.001937], [3.001779, 0.026169, 0.017072], [11.117779, 6.981165, 21.189769], [5.882388, 0.02414, 0.001931], [7.354376, 4.393269, 2.075183], [7.369501, 7.257193, 2.071625], [4.408295, 1.498183, 2.085152], [7.320867, -1.458433, 2.06344], [4.431498, 7.281271, 2.00903], [8.738996, 5.816417, 4.340668], [5.881796, 0.083134, 4.060051], [5.944333, 2.94671, 4.091363], [5.802812, 5.820251, 4.046055], [3.003253, -0.063141, 4.077206], [7.103222, 1.520889, 14.690268], [6.626079, 5.530863, 14.933197], [3.079845, 0.826754, 14.82924], [8.323201, 7.938503, 14.653716], [10.525942, 6.068614, 14.722093], [6.262, 7.554853, 12.707513], [8.562091, 5.831291, 12.671321], [5.091475, 1.193672, 12.64529], [7.469368, -0.567281, 12.702345], [6.851975, 3.528166, 12.694143], [5.408836, -0.843859, 10.631283], [10.642592, 6.130448, 10.620099], [7.152959, 1.465697, 10.637065], [6.564268, 5.533377, 10.611316], [3.084158, 0.879673, 10.620504], [7.445235, -0.529166, 8.539205], [6.866863, 3.461132, 8.560209], [6.263383, 7.565275, 8.553382], [8.618972, 5.83353, 8.623191], [5.164891, 1.173989, 8.553402], [6.646121, 5.471819, 6.57443], [3.145197, 0.947598, 6.574837], [5.35914, -0.90184, 6.531341], [10.612641, 6.155762, 6.549047], [7.212132, 1.463566, 6.286272]]}}, {"cell": "Σ5(100) twist boundary with one Zn", "site": "in place of one Ag, 0.0 Å from site 4, 12 neighbours at 2.82–2.92 Å and the next at 4.07", "energy_from_the_grain_eV": -0.042, "k_mesh": [4, 4, 2], "energy_eV": -756110.8032524436, "stress_GPa": [[1.2467, -0.0209, 0.0043], [-0.0209, 1.2866, 0.0016], [0.0043, 0.0016, 0.5606]], "total_site_moment_bohr_magnetons": 0.0, "start_made_by": "relaxation in the learned potential PET-OMat", "start_angstrom": {"symbols": ["Ag", "Ag", "Ag", "Ag", "Ag", "Ag", "Ag", "Ag", "Ag", "Ag", "Ag", "Ag", "Ag", "Ag", "Ag", "Ag", "Ag", "Ag", "Ag", "Ag", "Ag", "Ag", "Ag", "Ag", "Ag", "Ag", "Ag", "Ag", "Ag", "Ag", "Ag", "Ag", "Ag", "Ag", "Ag", "Ag", "Ag", "Ag", "Ag", "Ag", "Ag", "Ag", "Ag", "Ag", "Ag", "Ag", "Ag", "Ag", "Ag", "Ag", "Ag", "Ag", "Ag", "Ag", "Ag", "Ag", "Ag", "Ag", "Ag", "Ag", "Ag", "Ag", "Ag", "Ag", "Ag", "Ag", "Ag", "Ag", "Ag", "Ag", "Ag", "Ag", "Ag", "Ag", "Ag", "Ag", "Ag", "Ag", "Ag", "Ag", "Ag", "Ag", "Ag", "Ag", "Ag", "Ag", "Ag", "Ag", "Ag", "Ag", "Ag", "Ag", "Ag", "Zn", "Ag", "Ag", "Ag", "Ag", "Ag", "Ag"], "cell": [[8.707596, -2.902532, 0.0], [2.902532, 8.707596, 0.0], [2.322026, 1.161013, 21.199068]], "positions": [[11.024804, 4.085928, 16.881587], [5.206889, 4.168456, 17.152152], [5.299302, 7.00845, 17.151847], [2.24354, 1.181292, 17.157912], [11.032979, 1.113998, 17.157295], [12.459511, 5.512054, 19.14375], [6.668595, 5.54476, 19.214763], [9.591046, 2.668577, 19.154592], [3.798649, 2.61989, 19.145209], [3.736768, 5.563607, 19.14363], [-0.005388, 0.027713, 0.018637], [8.712278, 0.026878, 0.01913], [8.708593, 2.933816, 0.034192], [5.213034, 4.086864, 21.205074], [2.887419, 5.834077, 0.019358], [1.459678, 1.509017, 2.092719], [10.185774, 1.460967, 2.092746], [10.124749, 4.404795, 2.092539], [4.33166, 4.351074, 2.084127], [7.248789, 1.47541, 2.023185], [2.895744, 2.925512, 4.348843], [2.88971, 5.912511, 4.077437], [11.675353, 5.851775, 4.092514], [8.618029, 0.022543, 4.07497], [8.7166, 2.85646, 4.088455], [4.288449, 7.319003, 14.657182], [9.57066, -0.275443, 14.935691], [9.04391, 3.724876, 14.668577], [11.366592, 2.097583, 14.657335], [4.87133, 3.149329, 14.660734], [9.277176, 1.719413, 12.672584], [2.859293, 2.915569, 12.667458], [11.011406, 4.080353, 12.601879], [4.676704, 5.234962, 12.672164], [12.759635, 6.433081, 12.674706], [11.301132, 2.04508, 10.611874], [4.931997, 3.223865, 10.611738], [4.351346, 7.270936, 10.625969], [9.56112, -0.291014, 10.595774], [8.978521, 3.800345, 10.581281], [4.615967, 5.281574, 8.543748], [1.168815, 0.548152, 8.543423], [9.23842, 1.73747, 8.543399], [2.896045, 2.914949, 8.610717], [11.037979, 4.079171, 8.55774], [9.623497, -0.356808, 6.556117], [9.026389, 3.857481, 6.592796], [2.526662, 4.893839, 6.556025], [4.871957, 3.281717, 6.559444], [4.345504, 7.272722, 6.296355], [5.218941, 1.185546, 16.880733], [11.015254, 7.070863, 17.156823], [8.199997, 1.202757, 17.152593], [8.046025, 4.082638, 17.16073], [8.132896, 6.917141, 17.161833], [6.651567, 2.609377, 19.144297], [9.573346, -0.259256, 19.214715], [6.689188, 8.474811, 19.154158], [9.604738, 5.520051, 19.145893], [6.639356, -0.241244, 19.1444], [5.798405, 2.929121, 0.018926], [5.80943, 5.830291, 0.017681], [2.901719, 0.031002, 0.035234], [11.018692, 6.989714, 21.202605], [5.78863, 0.02918, 0.018876], [7.268841, 4.409616, 2.091], [7.28114, 7.260492, 2.091358], [4.317228, 1.497058, 2.093704], [7.230156, -1.452028, 2.082612], [4.345849, 7.27965, 2.023611], [8.700829, 5.828852, 4.346574], [5.779719, 0.096697, 4.09106], [5.87939, 2.933511, 4.075661], [5.724432, 5.812161, 4.090802], [2.898522, -0.057696, 4.073433], [7.191838, 1.514473, 14.656962], [6.669587, 5.529937, 14.938754], [3.236421, 0.826029, 14.661713], [8.461527, 7.905306, 14.664781], [10.674772, 6.051919, 14.669348], [6.379475, 7.52159, 12.670888], [8.662442, 5.819395, 12.681366], [5.215314, 1.168357, 12.6025], [7.56928, -0.577823, 12.670993], [6.964355, 3.535393, 12.671561], [5.511956, -0.878983, 10.582959], [10.711843, 6.110026, 10.581557], [7.25597, 1.4668, 10.625103], [6.683395, 5.531784, 10.567543], [3.187604, 0.873038, 10.610999], [7.530839, -0.547847, 8.547248], [6.960815, 3.475043, 8.548356], [6.35969, 7.557429, 8.547378], [8.698411, 5.81938, 8.615608], [5.257286, 1.191248, 8.553602], [6.738284, 5.490567, 6.590133], [3.263023, 0.940487, 6.55769], [5.469008, -0.925849, 6.588847], [10.658244, 6.141979, 6.594386], [7.247789, 1.467376, 6.296557]]}, "relaxed_by_dft_angstrom": {"symbols": ["Ag", "Ag", "Ag", "Ag", "Ag", "Ag", "Ag", "Ag", "Ag", "Ag", "Ag", "Ag", "Ag", "Ag", "Ag", "Ag", "Ag", "Ag", "Ag", "Ag", "Ag", "Ag", "Ag", "Ag", "Ag", "Ag", "Ag", "Ag", "Ag", "Ag", "Ag", "Ag", "Ag", "Ag", "Ag", "Ag", "Ag", "Ag", "Ag", "Ag", "Ag", "Ag", "Ag", "Ag", "Ag", "Ag", "Ag", "Ag", "Ag", "Ag", "Ag", "Ag", "Ag", "Ag", "Ag", "Ag", "Ag", "Ag", "Ag", "Ag", "Ag", "Ag", "Ag", "Ag", "Ag", "Ag", "Ag", "Ag", "Ag", "Ag", "Ag", "Ag", "Ag", "Ag", "Ag", "Ag", "Ag", "Ag", "Ag", "Ag", "Ag", "Ag", "Ag", "Ag", "Ag", "Ag", "Ag", "Ag", "Ag", "Ag", "Ag", "Ag", "Ag", "Zn", "Ag", "Ag", "Ag", "Ag", "Ag", "Ag"], "cell": [[8.707596, -2.902532, 0.0], [2.902532, 8.707596, 0.0], [2.322026, 1.161013, 21.199068]], "positions": [[11.024804, 4.085928, 16.881587], [5.206889, 4.168456, 17.152152], [5.299302, 7.00845, 17.151847], [2.24354, 1.181292, 17.157912], [11.032979, 1.113998, 17.157295], [12.459511, 5.512054, 19.14375], [6.668595, 5.54476, 19.214763], [9.591046, 2.668577, 19.154592], [3.798649, 2.61989, 19.145209], [3.736768, 5.563607, 19.14363], [-0.005388, 0.027713, 0.018637], [8.712278, 0.026878, 0.01913], [8.708593, 2.933816, 0.034192], [5.213034, 4.086864, 21.205074], [2.887419, 5.834077, 0.019358], [1.459678, 1.509017, 2.092719], [10.185774, 1.460967, 2.092746], [10.124749, 4.404795, 2.092539], [4.33166, 4.351074, 2.084127], [7.248789, 1.47541, 2.023185], [2.895744, 2.925512, 4.348843], [2.88971, 5.912511, 4.077437], [11.675353, 5.851775, 4.092514], [8.618029, 0.022543, 4.07497], [8.7166, 2.85646, 4.088455], [4.288449, 7.319003, 14.657182], [9.57066, -0.275443, 14.935691], [9.04391, 3.724876, 14.668577], [11.366592, 2.097583, 14.657335], [4.87133, 3.149329, 14.660734], [9.277176, 1.719413, 12.672584], [2.859293, 2.915569, 12.667458], [11.011406, 4.080353, 12.601879], [4.676704, 5.234962, 12.672164], [12.759635, 6.433081, 12.674706], [11.301132, 2.04508, 10.611874], [4.931997, 3.223865, 10.611738], [4.351346, 7.270936, 10.625969], [9.56112, -0.291014, 10.595774], [8.978521, 3.800345, 10.581281], [4.615967, 5.281574, 8.543748], [1.168815, 0.548152, 8.543423], [9.23842, 1.73747, 8.543399], [2.896045, 2.914949, 8.610717], [11.037979, 4.079171, 8.55774], [9.623497, -0.356808, 6.556117], [9.026389, 3.857481, 6.592796], [2.526662, 4.893839, 6.556025], [4.871957, 3.281717, 6.559444], [4.345504, 7.272722, 6.296355], [5.218941, 1.185546, 16.880733], [11.015254, 7.070863, 17.156823], [8.199997, 1.202757, 17.152593], [8.046025, 4.082638, 17.16073], [8.132896, 6.917141, 17.161833], [6.651567, 2.609377, 19.144297], [9.573346, -0.259256, 19.214715], [6.689188, 8.474811, 19.154158], [9.604738, 5.520051, 19.145893], [6.639356, -0.241244, 19.1444], [5.798405, 2.929121, 0.018926], [5.80943, 5.830291, 0.017681], [2.901719, 0.031002, 0.035234], [11.018692, 6.989714, 21.202605], [5.78863, 0.02918, 0.018876], [7.268841, 4.409616, 2.091], [7.28114, 7.260492, 2.091358], [4.317228, 1.497058, 2.093704], [7.230156, -1.452028, 2.082612], [4.345849, 7.27965, 2.023611], [8.700829, 5.828852, 4.346574], [5.779719, 0.096697, 4.09106], [5.87939, 2.933511, 4.075661], [5.724432, 5.812161, 4.090802], [2.898522, -0.057696, 4.073433], [7.191838, 1.514473, 14.656962], [6.669587, 5.529937, 14.938754], [3.236421, 0.826029, 14.661713], [8.461527, 7.905306, 14.664781], [10.674772, 6.051919, 14.669348], [6.379475, 7.52159, 12.670888], [8.662442, 5.819395, 12.681366], [5.215314, 1.168357, 12.6025], [7.56928, -0.577823, 12.670993], [6.964355, 3.535393, 12.671561], [5.511956, -0.878983, 10.582959], [10.711843, 6.110026, 10.581557], [7.25597, 1.4668, 10.625103], [6.683395, 5.531784, 10.567543], [3.187604, 0.873038, 10.610999], [7.530839, -0.547847, 8.547248], [6.960815, 3.475043, 8.548356], [6.35969, 7.557429, 8.547378], [8.698411, 5.81938, 8.615608], [5.257286, 1.191248, 8.553602], [6.738284, 5.490567, 6.590133], [3.263023, 0.940487, 6.55769], [5.469008, -0.925849, 6.588847], [10.658244, 6.141979, 6.594386], [7.247789, 1.467376, 6.296557]]}}, {"cell": "Σ5(100) twist boundary with one Zn", "site": "interstitial, 9 neighbours at 2.51–2.81 Å and the next at 3.66", "energy_from_the_grain_eV": 0.053, "k_mesh": [4, 4, 2], "energy_eV": -763714.6354961913, "stress_GPa": [[0.0678, -0.093, -0.1093], [-0.093, 0.2523, -0.2523], [-0.1093, -0.2523, -0.2004]], "total_site_moment_bohr_magnetons": 0.0, "start_made_by": "relaxation in the learned potential PET-OMat", "start_angstrom": {"symbols": ["Ag", "Ag", "Ag", "Ag", "Ag", "Ag", "Ag", "Ag", "Ag", "Ag", "Ag", "Ag", "Ag", "Ag", "Ag", "Ag", "Ag", "Ag", "Ag", "Ag", "Ag", "Ag", "Ag", "Ag", "Ag", "Ag", "Ag", "Ag", "Ag", "Ag", "Ag", "Ag", "Ag", "Ag", "Ag", "Ag", "Ag", "Ag", "Ag", "Ag", "Ag", "Ag", "Ag", "Ag", "Ag", "Ag", "Ag", "Ag", "Ag", "Ag", "Ag", "Ag", "Ag", "Ag", "Ag", "Ag", "Ag", "Ag", "Ag", "Ag", "Ag", "Ag", "Ag", "Ag", "Ag", "Ag", "Ag", "Ag", "Ag", "Ag", "Ag", "Ag", "Ag", "Ag", "Ag", "Ag", "Ag", "Ag", "Ag", "Ag", "Ag", "Ag", "Ag", "Ag", "Ag", "Ag", "Ag", "Ag", "Ag", "Ag", "Ag", "Ag", "Ag", "Ag", "Ag", "Ag", "Ag", "Ag", "Ag", "Ag", "Zn"], "cell": [[8.707596, -2.902532, 0.0], [2.902532, 8.707596, 0.0], [2.322026, 1.161013, 21.199068]], "positions": [[10.955709, 3.958745, 16.852151], [5.402692, 4.200387, 17.184627], [5.307673, 7.042908, 17.117794], [2.846428, 1.412688, 17.260759], [11.33875, 1.219541, 17.224864], [12.608455, 5.713783, 19.066529], [6.76781, 5.681474, 19.276613], [9.752442, 2.840683, 19.196228], [4.037756, 2.803432, 19.29977], [3.891271, 5.727067, 19.202041], [0.093103, 0.213285, 0.016909], [8.83907, 0.178972, 0.020625], [8.84767, 3.124991, 0.024172], [5.389949, 4.246233, 21.278397], [2.998209, 5.996035, 0.062292], [1.582018, 1.646742, 2.089946], [10.31877, 1.609112, 2.074541], [10.271904, 4.568306, 2.119197], [4.481903, 4.493646, 2.12612], [7.379928, 1.627756, 2.036392], [2.980989, 2.991751, 4.302505], [3.011314, 6.005194, 4.095488], [11.841924, 6.016729, 4.175983], [8.766818, 0.201931, 4.060383], [8.868795, 2.985148, 4.049102], [4.160459, 7.018027, 14.592258], [9.57159, -0.386147, 14.809997], [8.835246, 3.53428, 14.652487], [11.154143, 1.922742, 14.611849], [4.674837, 2.967955, 14.80039], [9.126495, 1.544398, 12.622881], [2.752949, 2.7258, 12.650382], [10.850722, 3.911283, 12.59125], [4.524049, 5.011103, 12.662312], [12.606878, 6.240794, 12.668726], [11.174955, 1.872159, 10.603506], [4.786508, 3.029505, 10.588889], [4.207934, 7.089231, 10.621091], [9.422776, -0.460136, 10.591966], [8.829853, 3.602569, 10.589953], [4.486172, 5.10691, 8.511551], [1.008309, 0.391623, 8.564611], [9.124744, 1.578024, 8.543186], [2.750177, 2.77202, 8.598793], [10.921806, 3.898274, 8.557557], [9.486545, -0.529118, 6.542701], [8.886691, 3.699748, 6.620374], [2.388776, 4.768597, 6.483849], [4.737345, 3.058724, 6.567928], [4.283772, 7.165862, 6.332772], [5.619581, 1.304539, 17.021391], [10.572815, 7.82599, 16.768366], [8.617691, 1.706456, 16.91364], [8.175755, 4.442268, 17.155413], [8.007169, 7.186598, 17.276983], [6.902069, 2.767929, 19.173032], [9.648788, -0.123062, 19.058888], [6.803844, 8.606053, 19.324694], [9.779228, 5.756499, 19.079275], [6.774146, -0.071768, 19.255414], [5.965862, 3.087196, 0.032906], [5.9544, 5.95177, 0.067664], [3.076282, 0.188256, 0.113062], [11.180073, 7.141596, 21.195201], [5.973569, 0.16691, 0.035125], [7.405275, 4.538269, 2.104349], [7.446579, 7.394583, 2.07901], [4.499811, 1.659211, 2.130193], [7.381884, -1.312627, 2.119945], [4.448704, 7.436772, 2.031913], [8.788173, 5.886212, 4.318935], [5.917952, 0.195176, 4.104097], [6.043132, 3.115177, 4.179938], [5.863162, 6.017171, 4.053807], [3.059616, 0.091593, 4.021531], [7.093595, 1.256473, 14.640064], [6.563411, 5.395345, 14.870122], [3.064124, 0.581726, 14.670815], [8.291476, 7.718896, 14.63584], [10.427404, 5.869718, 14.681416], [6.233778, 7.342538, 12.634715], [8.503802, 5.619794, 12.634839], [5.059532, 1.014288, 12.633619], [7.416315, -0.77068, 12.648713], [6.781745, 3.325653, 12.694629], [5.361272, -1.024697, 10.605938], [10.584746, 5.942636, 10.595196], [7.103818, 1.285491, 10.616633], [6.506042, 5.337413, 10.581701], [3.040045, 0.70262, 10.598451], [7.393429, -0.697399, 8.519761], [6.807304, 3.290392, 8.554347], [6.217456, 7.384013, 8.540435], [8.55093, 5.680305, 8.602979], [5.115294, 0.990359, 8.545384], [6.579204, 5.275172, 6.536065], [3.079899, 0.788988, 6.60393], [5.294919, -1.0424, 6.489063], [10.551635, 5.963461, 6.576527], [7.192192, 1.361095, 6.334941], [12.412725, 6.080598, 16.323807]]}, "relaxed_by_dft_angstrom": {"symbols": ["Ag", "Ag", "Ag", "Ag", "Ag", "Ag", "Ag", "Ag", "Ag", "Ag", "Ag", "Ag", "Ag", "Ag", "Ag", "Ag", "Ag", "Ag", "Ag", "Ag", "Ag", "Ag", "Ag", "Ag", "Ag", "Ag", "Ag", "Ag", "Ag", "Ag", "Ag", "Ag", "Ag", "Ag", "Ag", "Ag", "Ag", "Ag", "Ag", "Ag", "Ag", "Ag", "Ag", "Ag", "Ag", "Ag", "Ag", "Ag", "Ag", "Ag", "Ag", "Ag", "Ag", "Ag", "Ag", "Ag", "Ag", "Ag", "Ag", "Ag", "Ag", "Ag", "Ag", "Ag", "Ag", "Ag", "Ag", "Ag", "Ag", "Ag", "Ag", "Ag", "Ag", "Ag", "Ag", "Ag", "Ag", "Ag", "Ag", "Ag", "Ag", "Ag", "Ag", "Ag", "Ag", "Ag", "Ag", "Ag", "Ag", "Ag", "Ag", "Ag", "Ag", "Ag", "Ag", "Ag", "Ag", "Ag", "Ag", "Ag", "Zn"], "cell": [[8.707596, -2.902532, 0.0], [2.902532, 8.707596, 0.0], [2.322026, 1.161013, 21.199068]], "positions": [[10.96091, 3.971617, 16.855072], [5.395943, 4.205236, 17.184923], [5.308237, 7.052149, 17.118484], [2.840598, 1.417438, 17.258724], [11.332457, 1.226968, 17.227218], [12.600096, 5.718427, 19.06258], [6.770744, 5.683501, 19.277629], [9.751382, 2.838161, 19.195245], [4.028915, 2.80405, 19.302273], [3.894725, 5.72627, 19.2044], [0.092713, 0.209745, 0.017716], [8.836665, 0.177958, 0.022674], [8.848492, 3.124277, 0.020903], [5.390977, 4.245286, 21.279476], [2.994785, 5.994703, 0.062951], [1.583489, 1.644088, 2.090766], [10.315927, 1.604411, 2.077238], [10.274031, 4.566944, 2.121071], [4.482186, 4.496058, 2.123822], [7.38147, 1.630238, 2.036126], [2.984799, 2.990645, 4.307252], [3.012938, 5.999556, 4.093266], [11.841815, 6.01565, 4.177716], [8.771278, 0.202856, 4.064951], [8.869192, 2.991444, 4.048665], [4.162549, 7.013934, 14.597091], [9.564279, -0.389073, 14.80559], [8.832949, 3.53788, 14.649388], [11.149956, 1.919583, 14.617082], [4.681196, 2.975779, 14.803486], [9.128651, 1.546582, 12.620646], [2.751602, 2.724527, 12.651407], [10.852186, 3.911721, 12.591838], [4.517877, 5.01195, 12.664209], [12.607515, 6.236419, 12.667603], [11.174699, 1.871142, 10.601578], [4.786168, 3.030027, 10.586879], [4.210018, 7.087122, 10.619896], [9.421233, -0.463232, 10.592069], [8.828516, 3.603013, 10.588497], [4.486263, 5.103, 8.510791], [1.009572, 0.388704, 8.564523], [9.125652, 1.574782, 8.542035], [2.749602, 2.769724, 8.599453], [10.919991, 3.898187, 8.55924], [9.483803, -0.529876, 6.54409], [8.888328, 3.694825, 6.618343], [2.394128, 4.770397, 6.482575], [4.740617, 3.054346, 6.565318], [4.283383, 7.161425, 6.330273], [5.620058, 1.305537, 17.017273], [10.58335, 7.810585, 16.7805], [8.611574, 1.70487, 16.908626], [8.175262, 4.442851, 17.150026], [8.009463, 7.188145, 17.27349], [6.896217, 2.771806, 19.17087], [9.647076, -0.11941, 19.065421], [6.801722, 8.605408, 19.323776], [9.772908, 5.754551, 19.081733], [6.773799, -0.07201, 19.256456], [5.966939, 3.087173, 0.032702], [5.952204, 5.953686, 0.068607], [3.078441, 0.190842, 0.111862], [11.180153, 7.140872, 21.19456], [5.969642, 0.169575, 0.036611], [7.406615, 4.538281, 2.103495], [7.44593, 7.393294, 2.080178], [4.503573, 1.659918, 2.13133], [7.382866, -1.311037, 2.122454], [4.450849, 7.438695, 2.031676], [8.792884, 5.888948, 4.319365], [5.922075, 0.192241, 4.101655], [6.040106, 3.116489, 4.179055], [5.865864, 6.015569, 4.056006], [3.064188, 0.094417, 4.023757], [7.091232, 1.258596, 14.636387], [6.565797, 5.391976, 14.876231], [3.067327, 0.588207, 14.673021], [8.288931, 7.714484, 14.636938], [10.430271, 5.873391, 14.68357], [6.233152, 7.342736, 12.639536], [8.505588, 5.621571, 12.634156], [5.060444, 1.012672, 12.632202], [7.417519, -0.769346, 12.649364], [6.77903, 3.326728, 12.691972], [5.36031, -1.025145, 10.60587], [10.584129, 5.943206, 10.594765], [7.104087, 1.286099, 10.614005], [6.504572, 5.336671, 10.583038], [3.04029, 0.701477, 10.598805], [7.390637, -0.698795, 8.516787], [6.808749, 3.289581, 8.554359], [6.21956, 7.381564, 8.539907], [8.549865, 5.678646, 8.60253], [5.113142, 0.991927, 8.546026], [6.578196, 5.275904, 6.536129], [3.078956, 0.784733, 6.602462], [5.298405, -1.03784, 6.484653], [10.55425, 5.95943, 6.574623], [7.192003, 1.360103, 6.330077], [12.421035, 6.080895, 16.315448]]}}], "run_times": ["r²SCAN equation of state in the DFT code (1 atoms): 14 s on 16 vCPUs (Intel Xeon).", "vibrations with the learned potential PET-OMat (108 atoms): 63 s on 16 vCPUs (Intel Xeon).", "search for sites, and vibrations, with the learned potential PET-OMat, 4 runs (88 to 108 atoms): 114 to 278 s each on 16 vCPUs (AMD EPYC).", "r²SCAN relaxation, 15 runs (88 to 108 atoms): 113 to 701 s each on 16 vCPUs (AMD EPYC, Intel Xeon).", "search for the boundary's structure with the learned potential PET-OMat, 3 runs (88 to 100 atoms): 48 to 56 s each on 16 vCPUs (Intel Xeon)."]}